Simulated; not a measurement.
{"series": "N, at the vacancy that O187 leaves in a stack of Al₂O₃ on Al₀.₂₅Ga₀.₇₅N(0001), and in stacks of the same bonding, by the channel's share of Al", "what_changes": "the channel's share of Al", "about": "These values are gathered from the members' own records, and the series may have further members that aren't given here. A pair of members is compared in the methods that have both. The methods disagree on it if two put it in opposite orders, each by more than any stated margin, and it's otherwise too close to tell if one is within that margin. Signs are counted likewise. A percentage is null where the mean size is within the margin. Agreement between methods doesn't show that they're right.", "quantities": [{"quantity": "the binding energy against the free atoms or radicals, in eV, with the Fermi level at mid-gap in the material that each member names", "methods_and_checks": [{"for": ["0%: a vacancy of O, with GaN"], "about": "Plane-wave PAW DFT, with waves that fade out about a cutoff of 510 eV and end at 561, the one k-point (¼, ¼, ¼) and 0.01 eV of Gaussian smearing. The meta-GGA r²SCAN and the screened hybrid HSE06 each relaxed all the atoms, at a fixed lattice. The learned potential PET-MAD proposed the forms. Each defect is in its lowest held charge, and a group such as OH is whole unless a note says otherwise. A layer's band edges are calculated apart, in the same functional on a k-mesh, and lined up by the potential at its inner atoms. They are the bulk material's, and lack a thin layer's confinement, though a monolayer's are those of the lone sheet. A crystal's have r²SCAN's shift from spin–orbit coupling, which nothing else has, and a glass's lie in the tails of its bands. Against 10 measured activation energies of H₂'s reaction with dangling bonds and of the H's loss, with zero-point terms, HSE06 was 0.35 eV off on average (16% of their size). That missed our marks, but beat predicting no change between like cases. The others' mean misses were: HISS 0.36 eV (17%), r²SCAN 0.39 eV (18%). At the Si and Ge of a channel, its barriers counted from H₂ in the gas were on average 0.33 eV too low (21%), and its energies to free an H atom 0.48 eV too high (18%). Some of the measured barriers count from H₂ dissolved in the oxide, which could move that first error by 0.1 eV (6%) either way. Those are all in Si, SiGe, SiC or SiO₂, and no other material's, passivant's or step's energy was checked. r²SCAN's anharmonic X–H stretches were on average 2.6% from 12 measured ones, some of them on free surfaces. That failed our check, as it did no better between like cases than predicting no change. Against 10 measured levels of dangling bonds at Si and SiC under SiO₂, HSE06 was 0.58 eV off on average (28% of the gap). That failed our check, as it did no better between like cases than predicting no change. On Si its +1/0 levels were on average 0.31 eV too low (28%), and its 0/−1 levels 0.13 eV too high (12%). On SiC those of a C adatom over a second-layer C, which may not be the measured centre, were 2.01 eV too high (62%). On the hollow site, which was tried afterwards, its +1/0 level was 0.43 eV too low (13%), and its 0/−1 level 0.92 eV too high (28%). Against 46 measured levels of main-group defects in bulk crystals, placed in the middle of such stacks' channels, HSE06 gave a value for 43, and was 0.13 eV off on average (7% of the gap). That missed our marks, but beat predicting no change between like cases. Against 24 measured levels of transition metals placed likewise, HSE06 was 0.18 eV off on average (13% of the gap). That passed our check. Against 9 measured levels in insulators, which are less surely assigned, HSE06 gave a value for 7, and was 0.54 eV off on average (8% of the insulator's calculated gap), mostly too low. That missed our marks, but beat predicting no change between like cases. Against 36 measured valence offsets at insulators, HSE06 was 0.73 eV off on average (36% of their size), mostly too low. That missed our marks, but beat predicting no change between like cases. HSE06's isotropic hyperfine couplings were a median of 22% from 9 measured ones. That missed our marks, but beat predicting no change between like cases. For Al₂O₃ on GaN(0001), the HSE06 barrier for holes from GaN into amorphous Al₂O₃, at its (0001) face, is 0.65 eV (60%) under the median of 5 laboratories' measurements, which span 1.4 eV. For Al₂O₃ on GaN(0001), the HSE06 barrier for holes from GaN into amorphous Al₂O₃, at its (000-1) face, is 0.56 eV (28%) under one laboratory's measurement. For Al₂O₃ on GaN(0001), the HSE06 barrier for electrons from GaN into amorphous Al₂O₃, at its (0001) face, is 0.40 eV (18%) under one laboratory's measurement. On Al₂O₃ on GaN(0001): The disorder of so small a cell leaves a built-in field of about 0.9 V/nm in the film, in HSE06, which shifts its levels with depth. The Al₂O₃ has partly ordered, following the crystal, with its O in five planes, so it is no true glass, though its band edges are taken as the glass's."}, {"for": ["25%: a vacancy of O, with Al₀.₂₅Ga₀.₇₅N"], "about": "Plane-wave PAW DFT, with waves that fade out about a cutoff of 510 eV and end at 561, the one k-point (¼, ¼, ¼) and 0.01 eV of Gaussian smearing. The meta-GGA r²SCAN and the screened hybrid HSE06 each relaxed all the atoms, at a fixed lattice. The learned potential PET-MAD proposed the forms. Each defect is in its lowest held charge, and a group such as OH is whole unless a note says otherwise. A layer's band edges are calculated apart, in the same functional on a k-mesh, and lined up by the potential at its inner atoms. They are the bulk material's, and lack a thin layer's confinement, though a monolayer's are those of the lone sheet. A crystal's have r²SCAN's shift from spin–orbit coupling, which nothing else has, and a glass's lie in the tails of its bands. Against 10 measured activation energies of H₂'s reaction with dangling bonds and of the H's loss, with zero-point terms, HSE06 was 0.35 eV off on average (16% of their size). That missed our marks, but beat predicting no change between like cases. The others' mean misses were: HISS 0.36 eV (17%), r²SCAN 0.39 eV (18%). At the Si and Ge of a channel, its barriers counted from H₂ in the gas were on average 0.33 eV too low (21%), and its energies to free an H atom 0.48 eV too high (18%). Some of the measured barriers count from H₂ dissolved in the oxide, which could move that first error by 0.1 eV (6%) either way. Those are all in Si, SiGe, SiC or SiO₂, and no other material's, passivant's or step's energy was checked. r²SCAN's anharmonic X–H stretches were on average 2.6% from 12 measured ones, some of them on free surfaces. That failed our check, as it did no better between like cases than predicting no change. Against 10 measured levels of dangling bonds at Si and SiC under SiO₂, HSE06 was 0.58 eV off on average (28% of the gap). That failed our check, as it did no better between like cases than predicting no change. On Si its +1/0 levels were on average 0.31 eV too low (28%), and its 0/−1 levels 0.13 eV too high (12%). On SiC those of a C adatom over a second-layer C, which may not be the measured centre, were 2.01 eV too high (62%). On the hollow site, which was tried afterwards, its +1/0 level was 0.43 eV too low (13%), and its 0/−1 level 0.92 eV too high (28%). Against 46 measured levels of main-group defects in bulk crystals, placed in the middle of such stacks' channels, HSE06 gave a value for 43, and was 0.13 eV off on average (7% of the gap). That missed our marks, but beat predicting no change between like cases. Against 24 measured levels of transition metals placed likewise, HSE06 was 0.18 eV off on average (13% of the gap). That passed our check. Against 9 measured levels in insulators, which are less surely assigned, HSE06 gave a value for 7, and was 0.54 eV off on average (8% of the insulator's calculated gap), mostly too low. That missed our marks, but beat predicting no change between like cases. Against 36 measured valence offsets at insulators, HSE06 was 0.73 eV off on average (36% of their size), mostly too low. That missed our marks, but beat predicting no change between like cases. HSE06's isotropic hyperfine couplings were a median of 22% from 9 measured ones. That missed our marks, but beat predicting no change between like cases. For Al₂O₃ on Al₀.₂₅Ga₀.₇₅N(0001), the HSE06 barrier for holes from Al₀.₂₅Ga₀.₇₅N into amorphous Al₂O₃, at its (0001) face, is 0.77 eV (77%) under the median of 2 laboratories' measurements. For Al₂O₃ on Al₀.₂₅Ga₀.₇₅N(0001), the HSE06 barrier for electrons from Al₀.₂₅Ga₀.₇₅N into amorphous Al₂O₃, at its (0001) face, is 0.64 eV (30%) under one laboratory's measurement. On Al₂O₃ on Al₀.₂₅Ga₀.₇₅N(0001): The disorder of so small a cell leaves a built-in field of about 0.6 V/nm in the film, in HSE06, which shifts its levels with depth. The Al₂O₃ has partly ordered, following the crystal, with its O in five planes, so it is no true glass, though its band edges are taken as the glass's."}], "members": [{"member": "0%: a vacancy of O, with GaN", "note": "In HSE06's charge +5 the passivant has left the vacancy's neighbours, and bonds only to N11. The vacancy has itself moved or spread, so that charge's energies and levels include a rearrangement, which the bare defect's may lack. In HSE06's charge +4, +3 and +2 the passivated vacancy has moved or spread, by the test that the bare one has. Such a charge's energies and levels include that rearrangement. Bare: In r²SCAN charge +2 lies 0.95 eV lower, by its relaxation alone, once the defect has moved to a site nearby, which isn't counted here. Bare: In HSE06's charge 0, −1 and −2 a neighbouring N has moved into the vacant site and left its own, which makes another defect. So a level between such a charge and another joins two different defects. With the passivant: In HSE06 these atoms have left their sites in the clean stack, by up to 1.6 Å: in charge +5, O216; in charge +4, +3 and +2, N286 and O216. The energies and levels of such a charge include that rearrangement. With the passivant: In HSE06's charge +5, +4 and +3 the stack has rebonded well beyond the defect, and an atom over 5 Å away has moved by over 1 Å. Its energy and levels include that rearrangement. With the passivant: In HSE06's charge +5 and +4 two anions have bonded to each other as N₂: the added N and the nitride's own N11. In +5 that molecule is free (1.10 Å), and in +4 (1.17 Å) N11 keeps one of its three bonds to Ga. So those energies and levels include taking an N out of the nitride, and neither is nitrite. ", "HSE06": 5.96, "HISS": 6.08, "r²SCAN": 6.13}, {"member": "25%: a vacancy of O, with Al₀.₂₅Ga₀.₇₅N", "note": "In HSE06's charge +5 the passivant has left the vacancy's neighbours, and bonds only to N11. The vacancy has itself moved or spread, so that charge's energies and levels include a rearrangement, which the bare defect's may lack. In HSE06's charge +4, +3 and +2 the passivated vacancy has moved or spread, by the test that the bare one has. Such a charge's energies and levels include that rearrangement. Bare: In r²SCAN charge +2 lies 3.82 eV lower, by its relaxation alone, once the defect has moved to a site nearby, which isn't counted here. Bare: In HSE06's charge +1, 0, −1 and −2 a neighbouring N has moved into the vacant site and left its own, which makes another defect. So a level between such a charge and another joins two different defects. With the passivant: In HSE06 these atoms have left their sites in the clean stack, by up to 1.6 Å: in charge +5, +4, +3 and +2, O216. The energies and levels of such a charge include that rearrangement. With the passivant: In HSE06's charge +5 the stack has rebonded well beyond the defect, and an atom over 5 Å away has moved by over 1 Å. Its energy and levels include that rearrangement. With the passivant: In HSE06's charge +5 and +4 two anions have bonded to each other as N₂: the added N and the nitride's own N11. In +5 that molecule is free (1.10 Å), and in +4 (1.17 Å) N11 keeps one of its three bonds to Ga. So those energies and levels include taking an N out of the nitride, and neither is nitrite.", "HSE06": 5.99, "HISS": 6.11, "r²SCAN": 6.16}], "agreement": {"margin": 0.05, "all methods": {"on_each_member's_sign": {"agree": 2, "disagree": 0}, "on_each_pair's_order": {"agree": 0, "disagree": 0, "too_close_to_tell": 1}}, "HISS against HSE06": {"on_each_member's_sign": {"agree": 2, "disagree": 0}, "on_each_pair's_order": {"agree": 0, "disagree": 0, "too_close_to_tell": 1}, "mean_difference": 0.12, "mean_absolute_difference_as_percent_of_the_mean_size": 2.0, "mean_absolute_difference_in_changes_between_members_as_percent_of_their_mean_size": null}, "r²SCAN against HSE06": {"on_each_member's_sign": {"agree": 2, "disagree": 0}, "on_each_pair's_order": {"agree": 0, "disagree": 0, "too_close_to_tell": 1}, "mean_difference": 0.17, "mean_absolute_difference_as_percent_of_the_mean_size": 2.8, "mean_absolute_difference_in_changes_between_members_as_percent_of_their_mean_size": null}}}, {"quantity": "the energy that passivation takes up, in eV, with atoms exchanged with their elements and the Fermi level at mid-gap in the material that each member names", "methods_and_checks": [{"for": ["0%: a vacancy of O, with GaN"], "about": "Plane-wave PAW DFT, with waves that fade out about a cutoff of 510 eV and end at 561, the one k-point (¼, ¼, ¼) and 0.01 eV of Gaussian smearing. The meta-GGA r²SCAN and the screened hybrid HSE06 each relaxed all the atoms, at a fixed lattice. The learned potential PET-MAD proposed the forms. Each defect is in its lowest held charge, and a group such as OH is whole unless a note says otherwise. A layer's band edges are calculated apart, in the same functional on a k-mesh, and lined up by the potential at its inner atoms. They are the bulk material's, and lack a thin layer's confinement, though a monolayer's are those of the lone sheet. A crystal's have r²SCAN's shift from spin–orbit coupling, which nothing else has, and a glass's lie in the tails of its bands. Against 10 measured activation energies of H₂'s reaction with dangling bonds and of the H's loss, with zero-point terms, HSE06 was 0.35 eV off on average (16% of their size). That missed our marks, but beat predicting no change between like cases. The others' mean misses were: HISS 0.36 eV (17%), r²SCAN 0.39 eV (18%). At the Si and Ge of a channel, its barriers counted from H₂ in the gas were on average 0.33 eV too low (21%), and its energies to free an H atom 0.48 eV too high (18%). Some of the measured barriers count from H₂ dissolved in the oxide, which could move that first error by 0.1 eV (6%) either way. Those are all in Si, SiGe, SiC or SiO₂, and no other material's, passivant's or step's energy was checked. r²SCAN's anharmonic X–H stretches were on average 2.6% from 12 measured ones, some of them on free surfaces. That failed our check, as it did no better between like cases than predicting no change. Against 10 measured levels of dangling bonds at Si and SiC under SiO₂, HSE06 was 0.58 eV off on average (28% of the gap). That failed our check, as it did no better between like cases than predicting no change. On Si its +1/0 levels were on average 0.31 eV too low (28%), and its 0/−1 levels 0.13 eV too high (12%). On SiC those of a C adatom over a second-layer C, which may not be the measured centre, were 2.01 eV too high (62%). On the hollow site, which was tried afterwards, its +1/0 level was 0.43 eV too low (13%), and its 0/−1 level 0.92 eV too high (28%). Against 46 measured levels of main-group defects in bulk crystals, placed in the middle of such stacks' channels, HSE06 gave a value for 43, and was 0.13 eV off on average (7% of the gap). That missed our marks, but beat predicting no change between like cases. Against 24 measured levels of transition metals placed likewise, HSE06 was 0.18 eV off on average (13% of the gap). That passed our check. Against 9 measured levels in insulators, which are less surely assigned, HSE06 gave a value for 7, and was 0.54 eV off on average (8% of the insulator's calculated gap), mostly too low. That missed our marks, but beat predicting no change between like cases. Against 36 measured valence offsets at insulators, HSE06 was 0.73 eV off on average (36% of their size), mostly too low. That missed our marks, but beat predicting no change between like cases. HSE06's isotropic hyperfine couplings were a median of 22% from 9 measured ones. That missed our marks, but beat predicting no change between like cases. For Al₂O₃ on GaN(0001), the HSE06 barrier for holes from GaN into amorphous Al₂O₃, at its (0001) face, is 0.65 eV (60%) under the median of 5 laboratories' measurements, which span 1.4 eV. For Al₂O₃ on GaN(0001), the HSE06 barrier for holes from GaN into amorphous Al₂O₃, at its (000-1) face, is 0.56 eV (28%) under one laboratory's measurement. For Al₂O₃ on GaN(0001), the HSE06 barrier for electrons from GaN into amorphous Al₂O₃, at its (0001) face, is 0.40 eV (18%) under one laboratory's measurement. On Al₂O₃ on GaN(0001): The disorder of so small a cell leaves a built-in field of about 0.9 V/nm in the film, in HSE06, which shifts its levels with depth. The Al₂O₃ has partly ordered, following the crystal, with its O in five planes, so it is no true glass, though its band edges are taken as the glass's."}, {"for": ["25%: a vacancy of O, with Al₀.₂₅Ga₀.₇₅N"], "about": "Plane-wave PAW DFT, with waves that fade out about a cutoff of 510 eV and end at 561, the one k-point (¼, ¼, ¼) and 0.01 eV of Gaussian smearing. The meta-GGA r²SCAN and the screened hybrid HSE06 each relaxed all the atoms, at a fixed lattice. The learned potential PET-MAD proposed the forms. Each defect is in its lowest held charge, and a group such as OH is whole unless a note says otherwise. A layer's band edges are calculated apart, in the same functional on a k-mesh, and lined up by the potential at its inner atoms. They are the bulk material's, and lack a thin layer's confinement, though a monolayer's are those of the lone sheet. A crystal's have r²SCAN's shift from spin–orbit coupling, which nothing else has, and a glass's lie in the tails of its bands. Against 10 measured activation energies of H₂'s reaction with dangling bonds and of the H's loss, with zero-point terms, HSE06 was 0.35 eV off on average (16% of their size). That missed our marks, but beat predicting no change between like cases. The others' mean misses were: HISS 0.36 eV (17%), r²SCAN 0.39 eV (18%). At the Si and Ge of a channel, its barriers counted from H₂ in the gas were on average 0.33 eV too low (21%), and its energies to free an H atom 0.48 eV too high (18%). Some of the measured barriers count from H₂ dissolved in the oxide, which could move that first error by 0.1 eV (6%) either way. Those are all in Si, SiGe, SiC or SiO₂, and no other material's, passivant's or step's energy was checked. r²SCAN's anharmonic X–H stretches were on average 2.6% from 12 measured ones, some of them on free surfaces. That failed our check, as it did no better between like cases than predicting no change. Against 10 measured levels of dangling bonds at Si and SiC under SiO₂, HSE06 was 0.58 eV off on average (28% of the gap). That failed our check, as it did no better between like cases than predicting no change. On Si its +1/0 levels were on average 0.31 eV too low (28%), and its 0/−1 levels 0.13 eV too high (12%). On SiC those of a C adatom over a second-layer C, which may not be the measured centre, were 2.01 eV too high (62%). On the hollow site, which was tried afterwards, its +1/0 level was 0.43 eV too low (13%), and its 0/−1 level 0.92 eV too high (28%). Against 46 measured levels of main-group defects in bulk crystals, placed in the middle of such stacks' channels, HSE06 gave a value for 43, and was 0.13 eV off on average (7% of the gap). That missed our marks, but beat predicting no change between like cases. Against 24 measured levels of transition metals placed likewise, HSE06 was 0.18 eV off on average (13% of the gap). That passed our check. Against 9 measured levels in insulators, which are less surely assigned, HSE06 gave a value for 7, and was 0.54 eV off on average (8% of the insulator's calculated gap), mostly too low. That missed our marks, but beat predicting no change between like cases. Against 36 measured valence offsets at insulators, HSE06 was 0.73 eV off on average (36% of their size), mostly too low. That missed our marks, but beat predicting no change between like cases. HSE06's isotropic hyperfine couplings were a median of 22% from 9 measured ones. That missed our marks, but beat predicting no change between like cases. For Al₂O₃ on Al₀.₂₅Ga₀.₇₅N(0001), the HSE06 barrier for holes from Al₀.₂₅Ga₀.₇₅N into amorphous Al₂O₃, at its (0001) face, is 0.77 eV (77%) under the median of 2 laboratories' measurements. For Al₂O₃ on Al₀.₂₅Ga₀.₇₅N(0001), the HSE06 barrier for electrons from Al₀.₂₅Ga₀.₇₅N into amorphous Al₂O₃, at its (0001) face, is 0.64 eV (30%) under one laboratory's measurement. On Al₂O₃ on Al₀.₂₅Ga₀.₇₅N(0001): The disorder of so small a cell leaves a built-in field of about 0.6 V/nm in the film, in HSE06, which shifts its levels with depth. The Al₂O₃ has partly ordered, following the crystal, with its O in five planes, so it is no true glass, though its band edges are taken as the glass's."}], "members": [{"member": "0%: a vacancy of O, with GaN", "note": "In HSE06's charge +5 the passivant has left the vacancy's neighbours, and bonds only to N11. The vacancy has itself moved or spread, so that charge's energies and levels include a rearrangement, which the bare defect's may lack. In HSE06's charge +4, +3 and +2 the passivated vacancy has moved or spread, by the test that the bare one has. Such a charge's energies and levels include that rearrangement. Bare: In r²SCAN charge +2 lies 0.95 eV lower, by its relaxation alone, once the defect has moved to a site nearby, which isn't counted here. Bare: In HSE06's charge 0, −1 and −2 a neighbouring N has moved into the vacant site and left its own, which makes another defect. So a level between such a charge and another joins two different defects. With the passivant: In HSE06 these atoms have left their sites in the clean stack, by up to 1.6 Å: in charge +5, O216; in charge +4, +3 and +2, N286 and O216. The energies and levels of such a charge include that rearrangement. With the passivant: In HSE06's charge +5, +4 and +3 the stack has rebonded well beyond the defect, and an atom over 5 Å away has moved by over 1 Å. Its energy and levels include that rearrangement. With the passivant: In HSE06's charge +5 and +4 two anions have bonded to each other as N₂: the added N and the nitride's own N11. In +5 that molecule is free (1.10 Å), and in +4 (1.17 Å) N11 keeps one of its three bonds to Ga. So those energies and levels include taking an N out of the nitride, and neither is nitrite. ", "HISS": -1.39, "r²SCAN": -1.34}, {"member": "25%: a vacancy of O, with Al₀.₂₅Ga₀.₇₅N", "note": "In HSE06's charge +5 the passivant has left the vacancy's neighbours, and bonds only to N11. The vacancy has itself moved or spread, so that charge's energies and levels include a rearrangement, which the bare defect's may lack. In HSE06's charge +4, +3 and +2 the passivated vacancy has moved or spread, by the test that the bare one has. Such a charge's energies and levels include that rearrangement. Bare: In r²SCAN charge +2 lies 3.82 eV lower, by its relaxation alone, once the defect has moved to a site nearby, which isn't counted here. Bare: In HSE06's charge +1, 0, −1 and −2 a neighbouring N has moved into the vacant site and left its own, which makes another defect. So a level between such a charge and another joins two different defects. With the passivant: In HSE06 these atoms have left their sites in the clean stack, by up to 1.6 Å: in charge +5, +4, +3 and +2, O216. The energies and levels of such a charge include that rearrangement. With the passivant: In HSE06's charge +5 the stack has rebonded well beyond the defect, and an atom over 5 Å away has moved by over 1 Å. Its energy and levels include that rearrangement. With the passivant: In HSE06's charge +5 and +4 two anions have bonded to each other as N₂: the added N and the nitride's own N11. In +5 that molecule is free (1.10 Å), and in +4 (1.17 Å) N11 keeps one of its three bonds to Ga. So those energies and levels include taking an N out of the nitride, and neither is nitrite.", "HSE06": -1.09, "HISS": -1.43, "r²SCAN": -1.37}]}, {"quantity": "the level +5/+4 with the passivant, in eV over the valence edge of the material that each member names", "methods_and_checks": [{"for": ["0%: a vacancy of O, with GaN"], "about": "Plane-wave PAW DFT, with waves that fade out about a cutoff of 510 eV and end at 561, the one k-point (¼, ¼, ¼) and 0.01 eV of Gaussian smearing. The meta-GGA r²SCAN and the screened hybrid HSE06 each relaxed all the atoms, at a fixed lattice. The learned potential PET-MAD proposed the forms. Each defect is in its lowest held charge, and a group such as OH is whole unless a note says otherwise. A layer's band edges are calculated apart, in the same functional on a k-mesh, and lined up by the potential at its inner atoms. They are the bulk material's, and lack a thin layer's confinement, though a monolayer's are those of the lone sheet. A crystal's have r²SCAN's shift from spin–orbit coupling, which nothing else has, and a glass's lie in the tails of its bands. Against 10 measured activation energies of H₂'s reaction with dangling bonds and of the H's loss, with zero-point terms, HSE06 was 0.35 eV off on average (16% of their size). That missed our marks, but beat predicting no change between like cases. The others' mean misses were: HISS 0.36 eV (17%), r²SCAN 0.39 eV (18%). At the Si and Ge of a channel, its barriers counted from H₂ in the gas were on average 0.33 eV too low (21%), and its energies to free an H atom 0.48 eV too high (18%). Some of the measured barriers count from H₂ dissolved in the oxide, which could move that first error by 0.1 eV (6%) either way. Those are all in Si, SiGe, SiC or SiO₂, and no other material's, passivant's or step's energy was checked. r²SCAN's anharmonic X–H stretches were on average 2.6% from 12 measured ones, some of them on free surfaces. That failed our check, as it did no better between like cases than predicting no change. Against 10 measured levels of dangling bonds at Si and SiC under SiO₂, HSE06 was 0.58 eV off on average (28% of the gap). That failed our check, as it did no better between like cases than predicting no change. On Si its +1/0 levels were on average 0.31 eV too low (28%), and its 0/−1 levels 0.13 eV too high (12%). On SiC those of a C adatom over a second-layer C, which may not be the measured centre, were 2.01 eV too high (62%). On the hollow site, which was tried afterwards, its +1/0 level was 0.43 eV too low (13%), and its 0/−1 level 0.92 eV too high (28%). Against 46 measured levels of main-group defects in bulk crystals, placed in the middle of such stacks' channels, HSE06 gave a value for 43, and was 0.13 eV off on average (7% of the gap). That missed our marks, but beat predicting no change between like cases. Against 24 measured levels of transition metals placed likewise, HSE06 was 0.18 eV off on average (13% of the gap). That passed our check. Against 9 measured levels in insulators, which are less surely assigned, HSE06 gave a value for 7, and was 0.54 eV off on average (8% of the insulator's calculated gap), mostly too low. That missed our marks, but beat predicting no change between like cases. Against 36 measured valence offsets at insulators, HSE06 was 0.73 eV off on average (36% of their size), mostly too low. That missed our marks, but beat predicting no change between like cases. HSE06's isotropic hyperfine couplings were a median of 22% from 9 measured ones. That missed our marks, but beat predicting no change between like cases. For Al₂O₃ on GaN(0001), the HSE06 barrier for holes from GaN into amorphous Al₂O₃, at its (0001) face, is 0.65 eV (60%) under the median of 5 laboratories' measurements, which span 1.4 eV. For Al₂O₃ on GaN(0001), the HSE06 barrier for holes from GaN into amorphous Al₂O₃, at its (000-1) face, is 0.56 eV (28%) under one laboratory's measurement. For Al₂O₃ on GaN(0001), the HSE06 barrier for electrons from GaN into amorphous Al₂O₃, at its (0001) face, is 0.40 eV (18%) under one laboratory's measurement. On Al₂O₃ on GaN(0001): The disorder of so small a cell leaves a built-in field of about 0.9 V/nm in the film, in HSE06, which shifts its levels with depth. The Al₂O₃ has partly ordered, following the crystal, with its O in five planes, so it is no true glass, though its band edges are taken as the glass's."}, {"for": ["25%: a vacancy of O, with Al₀.₂₅Ga₀.₇₅N"], "about": "Plane-wave PAW DFT, with waves that fade out about a cutoff of 510 eV and end at 561, the one k-point (¼, ¼, ¼) and 0.01 eV of Gaussian smearing. The meta-GGA r²SCAN and the screened hybrid HSE06 each relaxed all the atoms, at a fixed lattice. The learned potential PET-MAD proposed the forms. Each defect is in its lowest held charge, and a group such as OH is whole unless a note says otherwise. A layer's band edges are calculated apart, in the same functional on a k-mesh, and lined up by the potential at its inner atoms. They are the bulk material's, and lack a thin layer's confinement, though a monolayer's are those of the lone sheet. A crystal's have r²SCAN's shift from spin–orbit coupling, which nothing else has, and a glass's lie in the tails of its bands. Against 10 measured activation energies of H₂'s reaction with dangling bonds and of the H's loss, with zero-point terms, HSE06 was 0.35 eV off on average (16% of their size). That missed our marks, but beat predicting no change between like cases. The others' mean misses were: HISS 0.36 eV (17%), r²SCAN 0.39 eV (18%). At the Si and Ge of a channel, its barriers counted from H₂ in the gas were on average 0.33 eV too low (21%), and its energies to free an H atom 0.48 eV too high (18%). Some of the measured barriers count from H₂ dissolved in the oxide, which could move that first error by 0.1 eV (6%) either way. Those are all in Si, SiGe, SiC or SiO₂, and no other material's, passivant's or step's energy was checked. r²SCAN's anharmonic X–H stretches were on average 2.6% from 12 measured ones, some of them on free surfaces. That failed our check, as it did no better between like cases than predicting no change. Against 10 measured levels of dangling bonds at Si and SiC under SiO₂, HSE06 was 0.58 eV off on average (28% of the gap). That failed our check, as it did no better between like cases than predicting no change. On Si its +1/0 levels were on average 0.31 eV too low (28%), and its 0/−1 levels 0.13 eV too high (12%). On SiC those of a C adatom over a second-layer C, which may not be the measured centre, were 2.01 eV too high (62%). On the hollow site, which was tried afterwards, its +1/0 level was 0.43 eV too low (13%), and its 0/−1 level 0.92 eV too high (28%). Against 46 measured levels of main-group defects in bulk crystals, placed in the middle of such stacks' channels, HSE06 gave a value for 43, and was 0.13 eV off on average (7% of the gap). That missed our marks, but beat predicting no change between like cases. Against 24 measured levels of transition metals placed likewise, HSE06 was 0.18 eV off on average (13% of the gap). That passed our check. Against 9 measured levels in insulators, which are less surely assigned, HSE06 gave a value for 7, and was 0.54 eV off on average (8% of the insulator's calculated gap), mostly too low. That missed our marks, but beat predicting no change between like cases. Against 36 measured valence offsets at insulators, HSE06 was 0.73 eV off on average (36% of their size), mostly too low. That missed our marks, but beat predicting no change between like cases. HSE06's isotropic hyperfine couplings were a median of 22% from 9 measured ones. That missed our marks, but beat predicting no change between like cases. For Al₂O₃ on Al₀.₂₅Ga₀.₇₅N(0001), the HSE06 barrier for holes from Al₀.₂₅Ga₀.₇₅N into amorphous Al₂O₃, at its (0001) face, is 0.77 eV (77%) under the median of 2 laboratories' measurements. For Al₂O₃ on Al₀.₂₅Ga₀.₇₅N(0001), the HSE06 barrier for electrons from Al₀.₂₅Ga₀.₇₅N into amorphous Al₂O₃, at its (0001) face, is 0.64 eV (30%) under one laboratory's measurement. On Al₂O₃ on Al₀.₂₅Ga₀.₇₅N(0001): The disorder of so small a cell leaves a built-in field of about 0.6 V/nm in the film, in HSE06, which shifts its levels with depth. The Al₂O₃ has partly ordered, following the crystal, with its O in five planes, so it is no true glass, though its band edges are taken as the glass's."}], "members": [{"member": "0%: a vacancy of O, with GaN", "note": "In HSE06's charge +5 the passivant has left the vacancy's neighbours, and bonds only to N11. The vacancy has itself moved or spread, so that charge's energies and levels include a rearrangement, which the bare defect's may lack. In HSE06's charge +4, +3 and +2 the passivated vacancy has moved or spread, by the test that the bare one has. Such a charge's energies and levels include that rearrangement. Bare: In r²SCAN charge +2 lies 0.95 eV lower, by its relaxation alone, once the defect has moved to a site nearby, which isn't counted here. Bare: In HSE06's charge 0, −1 and −2 a neighbouring N has moved into the vacant site and left its own, which makes another defect. So a level between such a charge and another joins two different defects. With the passivant: In HSE06 these atoms have left their sites in the clean stack, by up to 1.6 Å: in charge +5, O216; in charge +4, +3 and +2, N286 and O216. The energies and levels of such a charge include that rearrangement. With the passivant: In HSE06's charge +5, +4 and +3 the stack has rebonded well beyond the defect, and an atom over 5 Å away has moved by over 1 Å. Its energy and levels include that rearrangement. With the passivant: In HSE06's charge +5 and +4 two anions have bonded to each other as N₂: the added N and the nitride's own N11. In +5 that molecule is free (1.10 Å), and in +4 (1.17 Å) N11 keeps one of its three bonds to Ga. So those energies and levels include taking an N out of the nitride, and neither is nitrite. ", "HSE06": -0.48, "TASK": -0.92}, {"member": "25%: a vacancy of O, with Al₀.₂₅Ga₀.₇₅N", "note": "In HSE06's charge +5 the passivant has left the vacancy's neighbours, and bonds only to N11. The vacancy has itself moved or spread, so that charge's energies and levels include a rearrangement, which the bare defect's may lack. In HSE06's charge +4, +3 and +2 the passivated vacancy has moved or spread, by the test that the bare one has. Such a charge's energies and levels include that rearrangement. Bare: In r²SCAN charge +2 lies 3.82 eV lower, by its relaxation alone, once the defect has moved to a site nearby, which isn't counted here. Bare: In HSE06's charge +1, 0, −1 and −2 a neighbouring N has moved into the vacant site and left its own, which makes another defect. So a level between such a charge and another joins two different defects. With the passivant: In HSE06 these atoms have left their sites in the clean stack, by up to 1.6 Å: in charge +5, +4, +3 and +2, O216. The energies and levels of such a charge include that rearrangement. With the passivant: In HSE06's charge +5 the stack has rebonded well beyond the defect, and an atom over 5 Å away has moved by over 1 Å. Its energy and levels include that rearrangement. With the passivant: In HSE06's charge +5 and +4 two anions have bonded to each other as N₂: the added N and the nitride's own N11. In +5 that molecule is free (1.10 Å), and in +4 (1.17 Å) N11 keeps one of its three bonds to Ga. So those energies and levels include taking an N out of the nitride, and neither is nitrite.", "HISS": -0.06, "TASK": -0.8}]}, {"quantity": "the level +4/+3 with the passivant, in eV over the valence edge of the material that each member names", "methods_and_checks": [{"for": ["0%: a vacancy of O, with GaN"], "about": "Plane-wave PAW DFT, with waves that fade out about a cutoff of 510 eV and end at 561, the one k-point (¼, ¼, ¼) and 0.01 eV of Gaussian smearing. The meta-GGA r²SCAN and the screened hybrid HSE06 each relaxed all the atoms, at a fixed lattice. The learned potential PET-MAD proposed the forms. Each defect is in its lowest held charge, and a group such as OH is whole unless a note says otherwise. A layer's band edges are calculated apart, in the same functional on a k-mesh, and lined up by the potential at its inner atoms. They are the bulk material's, and lack a thin layer's confinement, though a monolayer's are those of the lone sheet. A crystal's have r²SCAN's shift from spin–orbit coupling, which nothing else has, and a glass's lie in the tails of its bands. Against 10 measured activation energies of H₂'s reaction with dangling bonds and of the H's loss, with zero-point terms, HSE06 was 0.35 eV off on average (16% of their size). That missed our marks, but beat predicting no change between like cases. The others' mean misses were: HISS 0.36 eV (17%), r²SCAN 0.39 eV (18%). At the Si and Ge of a channel, its barriers counted from H₂ in the gas were on average 0.33 eV too low (21%), and its energies to free an H atom 0.48 eV too high (18%). Some of the measured barriers count from H₂ dissolved in the oxide, which could move that first error by 0.1 eV (6%) either way. Those are all in Si, SiGe, SiC or SiO₂, and no other material's, passivant's or step's energy was checked. r²SCAN's anharmonic X–H stretches were on average 2.6% from 12 measured ones, some of them on free surfaces. That failed our check, as it did no better between like cases than predicting no change. Against 10 measured levels of dangling bonds at Si and SiC under SiO₂, HSE06 was 0.58 eV off on average (28% of the gap). That failed our check, as it did no better between like cases than predicting no change. On Si its +1/0 levels were on average 0.31 eV too low (28%), and its 0/−1 levels 0.13 eV too high (12%). On SiC those of a C adatom over a second-layer C, which may not be the measured centre, were 2.01 eV too high (62%). On the hollow site, which was tried afterwards, its +1/0 level was 0.43 eV too low (13%), and its 0/−1 level 0.92 eV too high (28%). Against 46 measured levels of main-group defects in bulk crystals, placed in the middle of such stacks' channels, HSE06 gave a value for 43, and was 0.13 eV off on average (7% of the gap). That missed our marks, but beat predicting no change between like cases. Against 24 measured levels of transition metals placed likewise, HSE06 was 0.18 eV off on average (13% of the gap). That passed our check. Against 9 measured levels in insulators, which are less surely assigned, HSE06 gave a value for 7, and was 0.54 eV off on average (8% of the insulator's calculated gap), mostly too low. That missed our marks, but beat predicting no change between like cases. Against 36 measured valence offsets at insulators, HSE06 was 0.73 eV off on average (36% of their size), mostly too low. That missed our marks, but beat predicting no change between like cases. HSE06's isotropic hyperfine couplings were a median of 22% from 9 measured ones. That missed our marks, but beat predicting no change between like cases. For Al₂O₃ on GaN(0001), the HSE06 barrier for holes from GaN into amorphous Al₂O₃, at its (0001) face, is 0.65 eV (60%) under the median of 5 laboratories' measurements, which span 1.4 eV. For Al₂O₃ on GaN(0001), the HSE06 barrier for holes from GaN into amorphous Al₂O₃, at its (000-1) face, is 0.56 eV (28%) under one laboratory's measurement. For Al₂O₃ on GaN(0001), the HSE06 barrier for electrons from GaN into amorphous Al₂O₃, at its (0001) face, is 0.40 eV (18%) under one laboratory's measurement. On Al₂O₃ on GaN(0001): The disorder of so small a cell leaves a built-in field of about 0.9 V/nm in the film, in HSE06, which shifts its levels with depth. The Al₂O₃ has partly ordered, following the crystal, with its O in five planes, so it is no true glass, though its band edges are taken as the glass's."}, {"for": ["25%: a vacancy of O, with Al₀.₂₅Ga₀.₇₅N"], "about": "Plane-wave PAW DFT, with waves that fade out about a cutoff of 510 eV and end at 561, the one k-point (¼, ¼, ¼) and 0.01 eV of Gaussian smearing. The meta-GGA r²SCAN and the screened hybrid HSE06 each relaxed all the atoms, at a fixed lattice. The learned potential PET-MAD proposed the forms. Each defect is in its lowest held charge, and a group such as OH is whole unless a note says otherwise. A layer's band edges are calculated apart, in the same functional on a k-mesh, and lined up by the potential at its inner atoms. They are the bulk material's, and lack a thin layer's confinement, though a monolayer's are those of the lone sheet. A crystal's have r²SCAN's shift from spin–orbit coupling, which nothing else has, and a glass's lie in the tails of its bands. Against 10 measured activation energies of H₂'s reaction with dangling bonds and of the H's loss, with zero-point terms, HSE06 was 0.35 eV off on average (16% of their size). That missed our marks, but beat predicting no change between like cases. The others' mean misses were: HISS 0.36 eV (17%), r²SCAN 0.39 eV (18%). At the Si and Ge of a channel, its barriers counted from H₂ in the gas were on average 0.33 eV too low (21%), and its energies to free an H atom 0.48 eV too high (18%). Some of the measured barriers count from H₂ dissolved in the oxide, which could move that first error by 0.1 eV (6%) either way. Those are all in Si, SiGe, SiC or SiO₂, and no other material's, passivant's or step's energy was checked. r²SCAN's anharmonic X–H stretches were on average 2.6% from 12 measured ones, some of them on free surfaces. That failed our check, as it did no better between like cases than predicting no change. Against 10 measured levels of dangling bonds at Si and SiC under SiO₂, HSE06 was 0.58 eV off on average (28% of the gap). That failed our check, as it did no better between like cases than predicting no change. On Si its +1/0 levels were on average 0.31 eV too low (28%), and its 0/−1 levels 0.13 eV too high (12%). On SiC those of a C adatom over a second-layer C, which may not be the measured centre, were 2.01 eV too high (62%). On the hollow site, which was tried afterwards, its +1/0 level was 0.43 eV too low (13%), and its 0/−1 level 0.92 eV too high (28%). Against 46 measured levels of main-group defects in bulk crystals, placed in the middle of such stacks' channels, HSE06 gave a value for 43, and was 0.13 eV off on average (7% of the gap). That missed our marks, but beat predicting no change between like cases. Against 24 measured levels of transition metals placed likewise, HSE06 was 0.18 eV off on average (13% of the gap). That passed our check. Against 9 measured levels in insulators, which are less surely assigned, HSE06 gave a value for 7, and was 0.54 eV off on average (8% of the insulator's calculated gap), mostly too low. That missed our marks, but beat predicting no change between like cases. Against 36 measured valence offsets at insulators, HSE06 was 0.73 eV off on average (36% of their size), mostly too low. That missed our marks, but beat predicting no change between like cases. HSE06's isotropic hyperfine couplings were a median of 22% from 9 measured ones. That missed our marks, but beat predicting no change between like cases. For Al₂O₃ on Al₀.₂₅Ga₀.₇₅N(0001), the HSE06 barrier for holes from Al₀.₂₅Ga₀.₇₅N into amorphous Al₂O₃, at its (0001) face, is 0.77 eV (77%) under the median of 2 laboratories' measurements. For Al₂O₃ on Al₀.₂₅Ga₀.₇₅N(0001), the HSE06 barrier for electrons from Al₀.₂₅Ga₀.₇₅N into amorphous Al₂O₃, at its (0001) face, is 0.64 eV (30%) under one laboratory's measurement. On Al₂O₃ on Al₀.₂₅Ga₀.₇₅N(0001): The disorder of so small a cell leaves a built-in field of about 0.6 V/nm in the film, in HSE06, which shifts its levels with depth. The Al₂O₃ has partly ordered, following the crystal, with its O in five planes, so it is no true glass, though its band edges are taken as the glass's."}], "members": [{"member": "0%: a vacancy of O, with GaN", "note": "In HSE06's charge +5 the passivant has left the vacancy's neighbours, and bonds only to N11. The vacancy has itself moved or spread, so that charge's energies and levels include a rearrangement, which the bare defect's may lack. In HSE06's charge +4, +3 and +2 the passivated vacancy has moved or spread, by the test that the bare one has. Such a charge's energies and levels include that rearrangement. Bare: In r²SCAN charge +2 lies 0.95 eV lower, by its relaxation alone, once the defect has moved to a site nearby, which isn't counted here. Bare: In HSE06's charge 0, −1 and −2 a neighbouring N has moved into the vacant site and left its own, which makes another defect. So a level between such a charge and another joins two different defects. With the passivant: In HSE06 these atoms have left their sites in the clean stack, by up to 1.6 Å: in charge +5, O216; in charge +4, +3 and +2, N286 and O216. The energies and levels of such a charge include that rearrangement. With the passivant: In HSE06's charge +5, +4 and +3 the stack has rebonded well beyond the defect, and an atom over 5 Å away has moved by over 1 Å. Its energy and levels include that rearrangement. With the passivant: In HSE06's charge +5 and +4 two anions have bonded to each other as N₂: the added N and the nitride's own N11. In +5 that molecule is free (1.10 Å), and in +4 (1.17 Å) N11 keeps one of its three bonds to Ga. So those energies and levels include taking an N out of the nitride, and neither is nitrite. ", "HSE06": 0.23, "HISS": 0.69, "TASK": -0.31}, {"member": "25%: a vacancy of O, with Al₀.₂₅Ga₀.₇₅N", "note": "In HSE06's charge +5 the passivant has left the vacancy's neighbours, and bonds only to N11. The vacancy has itself moved or spread, so that charge's energies and levels include a rearrangement, which the bare defect's may lack. In HSE06's charge +4, +3 and +2 the passivated vacancy has moved or spread, by the test that the bare one has. Such a charge's energies and levels include that rearrangement. Bare: In r²SCAN charge +2 lies 3.82 eV lower, by its relaxation alone, once the defect has moved to a site nearby, which isn't counted here. Bare: In HSE06's charge +1, 0, −1 and −2 a neighbouring N has moved into the vacant site and left its own, which makes another defect. So a level between such a charge and another joins two different defects. With the passivant: In HSE06 these atoms have left their sites in the clean stack, by up to 1.6 Å: in charge +5, +4, +3 and +2, O216. The energies and levels of such a charge include that rearrangement. With the passivant: In HSE06's charge +5 the stack has rebonded well beyond the defect, and an atom over 5 Å away has moved by over 1 Å. Its energy and levels include that rearrangement. With the passivant: In HSE06's charge +5 and +4 two anions have bonded to each other as N₂: the added N and the nitride's own N11. In +5 that molecule is free (1.10 Å), and in +4 (1.17 Å) N11 keeps one of its three bonds to Ga. So those energies and levels include taking an N out of the nitride, and neither is nitrite.", "HSE06": 0.05, "HISS": 0.4, "TASK": -0.4, "r²SCAN": -0.5}], "agreement": {"margin": 0.05, "HISS against HSE06": {"on_each_member's_sign": {"agree": 1, "disagree": 0, "too_close_to_tell": 1}, "on_each_pair's_order": {"agree": 1, "disagree": 0}, "mean_difference": 0.405, "mean_absolute_difference_as_percent_of_the_mean_size": 289.3, "mean_absolute_difference_in_changes_between_members_as_percent_of_their_mean_size": 61.1}, "TASK against HSE06": {"on_each_member's_sign": {"agree": 0, "disagree": 1, "too_close_to_tell": 1}, "on_each_pair's_order": {"agree": 1, "disagree": 0}, "mean_difference": -0.495, "mean_absolute_difference_as_percent_of_the_mean_size": 353.6, "mean_absolute_difference_in_changes_between_members_as_percent_of_their_mean_size": 50.0}}}, {"quantity": "the level +3/+2 with the passivant, in eV over the valence edge of the material that each member names", "methods_and_checks": [{"for": ["0%: a vacancy of O, with GaN"], "about": "Plane-wave PAW DFT, with waves that fade out about a cutoff of 510 eV and end at 561, the one k-point (¼, ¼, ¼) and 0.01 eV of Gaussian smearing. The meta-GGA r²SCAN and the screened hybrid HSE06 each relaxed all the atoms, at a fixed lattice. The learned potential PET-MAD proposed the forms. Each defect is in its lowest held charge, and a group such as OH is whole unless a note says otherwise. A layer's band edges are calculated apart, in the same functional on a k-mesh, and lined up by the potential at its inner atoms. They are the bulk material's, and lack a thin layer's confinement, though a monolayer's are those of the lone sheet. A crystal's have r²SCAN's shift from spin–orbit coupling, which nothing else has, and a glass's lie in the tails of its bands. Against 10 measured activation energies of H₂'s reaction with dangling bonds and of the H's loss, with zero-point terms, HSE06 was 0.35 eV off on average (16% of their size). That missed our marks, but beat predicting no change between like cases. The others' mean misses were: HISS 0.36 eV (17%), r²SCAN 0.39 eV (18%). At the Si and Ge of a channel, its barriers counted from H₂ in the gas were on average 0.33 eV too low (21%), and its energies to free an H atom 0.48 eV too high (18%). Some of the measured barriers count from H₂ dissolved in the oxide, which could move that first error by 0.1 eV (6%) either way. Those are all in Si, SiGe, SiC or SiO₂, and no other material's, passivant's or step's energy was checked. r²SCAN's anharmonic X–H stretches were on average 2.6% from 12 measured ones, some of them on free surfaces. That failed our check, as it did no better between like cases than predicting no change. Against 10 measured levels of dangling bonds at Si and SiC under SiO₂, HSE06 was 0.58 eV off on average (28% of the gap). That failed our check, as it did no better between like cases than predicting no change. On Si its +1/0 levels were on average 0.31 eV too low (28%), and its 0/−1 levels 0.13 eV too high (12%). On SiC those of a C adatom over a second-layer C, which may not be the measured centre, were 2.01 eV too high (62%). On the hollow site, which was tried afterwards, its +1/0 level was 0.43 eV too low (13%), and its 0/−1 level 0.92 eV too high (28%). Against 46 measured levels of main-group defects in bulk crystals, placed in the middle of such stacks' channels, HSE06 gave a value for 43, and was 0.13 eV off on average (7% of the gap). That missed our marks, but beat predicting no change between like cases. Against 24 measured levels of transition metals placed likewise, HSE06 was 0.18 eV off on average (13% of the gap). That passed our check. Against 9 measured levels in insulators, which are less surely assigned, HSE06 gave a value for 7, and was 0.54 eV off on average (8% of the insulator's calculated gap), mostly too low. That missed our marks, but beat predicting no change between like cases. Against 36 measured valence offsets at insulators, HSE06 was 0.73 eV off on average (36% of their size), mostly too low. That missed our marks, but beat predicting no change between like cases. HSE06's isotropic hyperfine couplings were a median of 22% from 9 measured ones. That missed our marks, but beat predicting no change between like cases. For Al₂O₃ on GaN(0001), the HSE06 barrier for holes from GaN into amorphous Al₂O₃, at its (0001) face, is 0.65 eV (60%) under the median of 5 laboratories' measurements, which span 1.4 eV. For Al₂O₃ on GaN(0001), the HSE06 barrier for holes from GaN into amorphous Al₂O₃, at its (000-1) face, is 0.56 eV (28%) under one laboratory's measurement. For Al₂O₃ on GaN(0001), the HSE06 barrier for electrons from GaN into amorphous Al₂O₃, at its (0001) face, is 0.40 eV (18%) under one laboratory's measurement. On Al₂O₃ on GaN(0001): The disorder of so small a cell leaves a built-in field of about 0.9 V/nm in the film, in HSE06, which shifts its levels with depth. The Al₂O₃ has partly ordered, following the crystal, with its O in five planes, so it is no true glass, though its band edges are taken as the glass's."}, {"for": ["25%: a vacancy of O, with Al₀.₂₅Ga₀.₇₅N"], "about": "Plane-wave PAW DFT, with waves that fade out about a cutoff of 510 eV and end at 561, the one k-point (¼, ¼, ¼) and 0.01 eV of Gaussian smearing. The meta-GGA r²SCAN and the screened hybrid HSE06 each relaxed all the atoms, at a fixed lattice. The learned potential PET-MAD proposed the forms. Each defect is in its lowest held charge, and a group such as OH is whole unless a note says otherwise. A layer's band edges are calculated apart, in the same functional on a k-mesh, and lined up by the potential at its inner atoms. They are the bulk material's, and lack a thin layer's confinement, though a monolayer's are those of the lone sheet. A crystal's have r²SCAN's shift from spin–orbit coupling, which nothing else has, and a glass's lie in the tails of its bands. Against 10 measured activation energies of H₂'s reaction with dangling bonds and of the H's loss, with zero-point terms, HSE06 was 0.35 eV off on average (16% of their size). That missed our marks, but beat predicting no change between like cases. The others' mean misses were: HISS 0.36 eV (17%), r²SCAN 0.39 eV (18%). At the Si and Ge of a channel, its barriers counted from H₂ in the gas were on average 0.33 eV too low (21%), and its energies to free an H atom 0.48 eV too high (18%). Some of the measured barriers count from H₂ dissolved in the oxide, which could move that first error by 0.1 eV (6%) either way. Those are all in Si, SiGe, SiC or SiO₂, and no other material's, passivant's or step's energy was checked. r²SCAN's anharmonic X–H stretches were on average 2.6% from 12 measured ones, some of them on free surfaces. That failed our check, as it did no better between like cases than predicting no change. Against 10 measured levels of dangling bonds at Si and SiC under SiO₂, HSE06 was 0.58 eV off on average (28% of the gap). That failed our check, as it did no better between like cases than predicting no change. On Si its +1/0 levels were on average 0.31 eV too low (28%), and its 0/−1 levels 0.13 eV too high (12%). On SiC those of a C adatom over a second-layer C, which may not be the measured centre, were 2.01 eV too high (62%). On the hollow site, which was tried afterwards, its +1/0 level was 0.43 eV too low (13%), and its 0/−1 level 0.92 eV too high (28%). Against 46 measured levels of main-group defects in bulk crystals, placed in the middle of such stacks' channels, HSE06 gave a value for 43, and was 0.13 eV off on average (7% of the gap). That missed our marks, but beat predicting no change between like cases. Against 24 measured levels of transition metals placed likewise, HSE06 was 0.18 eV off on average (13% of the gap). That passed our check. Against 9 measured levels in insulators, which are less surely assigned, HSE06 gave a value for 7, and was 0.54 eV off on average (8% of the insulator's calculated gap), mostly too low. That missed our marks, but beat predicting no change between like cases. Against 36 measured valence offsets at insulators, HSE06 was 0.73 eV off on average (36% of their size), mostly too low. That missed our marks, but beat predicting no change between like cases. HSE06's isotropic hyperfine couplings were a median of 22% from 9 measured ones. That missed our marks, but beat predicting no change between like cases. For Al₂O₃ on Al₀.₂₅Ga₀.₇₅N(0001), the HSE06 barrier for holes from Al₀.₂₅Ga₀.₇₅N into amorphous Al₂O₃, at its (0001) face, is 0.77 eV (77%) under the median of 2 laboratories' measurements. For Al₂O₃ on Al₀.₂₅Ga₀.₇₅N(0001), the HSE06 barrier for electrons from Al₀.₂₅Ga₀.₇₅N into amorphous Al₂O₃, at its (0001) face, is 0.64 eV (30%) under one laboratory's measurement. On Al₂O₃ on Al₀.₂₅Ga₀.₇₅N(0001): The disorder of so small a cell leaves a built-in field of about 0.6 V/nm in the film, in HSE06, which shifts its levels with depth. The Al₂O₃ has partly ordered, following the crystal, with its O in five planes, so it is no true glass, though its band edges are taken as the glass's."}], "members": [{"member": "0%: a vacancy of O, with GaN", "note": "In HSE06's charge +5 the passivant has left the vacancy's neighbours, and bonds only to N11. The vacancy has itself moved or spread, so that charge's energies and levels include a rearrangement, which the bare defect's may lack. In HSE06's charge +4, +3 and +2 the passivated vacancy has moved or spread, by the test that the bare one has. Such a charge's energies and levels include that rearrangement. Bare: In r²SCAN charge +2 lies 0.95 eV lower, by its relaxation alone, once the defect has moved to a site nearby, which isn't counted here. Bare: In HSE06's charge 0, −1 and −2 a neighbouring N has moved into the vacant site and left its own, which makes another defect. So a level between such a charge and another joins two different defects. With the passivant: In HSE06 these atoms have left their sites in the clean stack, by up to 1.6 Å: in charge +5, O216; in charge +4, +3 and +2, N286 and O216. The energies and levels of such a charge include that rearrangement. With the passivant: In HSE06's charge +5, +4 and +3 the stack has rebonded well beyond the defect, and an atom over 5 Å away has moved by over 1 Å. Its energy and levels include that rearrangement. With the passivant: In HSE06's charge +5 and +4 two anions have bonded to each other as N₂: the added N and the nitride's own N11. In +5 that molecule is free (1.10 Å), and in +4 (1.17 Å) N11 keeps one of its three bonds to Ga. So those energies and levels include taking an N out of the nitride, and neither is nitrite. ", "HSE06": 0.36, "HISS": 0.66, "TASK": -0.32, "r²SCAN": -0.45}, {"member": "25%: a vacancy of O, with Al₀.₂₅Ga₀.₇₅N", "note": "In HSE06's charge +5 the passivant has left the vacancy's neighbours, and bonds only to N11. The vacancy has itself moved or spread, so that charge's energies and levels include a rearrangement, which the bare defect's may lack. In HSE06's charge +4, +3 and +2 the passivated vacancy has moved or spread, by the test that the bare one has. Such a charge's energies and levels include that rearrangement. Bare: In r²SCAN charge +2 lies 3.82 eV lower, by its relaxation alone, once the defect has moved to a site nearby, which isn't counted here. Bare: In HSE06's charge +1, 0, −1 and −2 a neighbouring N has moved into the vacant site and left its own, which makes another defect. So a level between such a charge and another joins two different defects. With the passivant: In HSE06 these atoms have left their sites in the clean stack, by up to 1.6 Å: in charge +5, +4, +3 and +2, O216. The energies and levels of such a charge include that rearrangement. With the passivant: In HSE06's charge +5 the stack has rebonded well beyond the defect, and an atom over 5 Å away has moved by over 1 Å. Its energy and levels include that rearrangement. With the passivant: In HSE06's charge +5 and +4 two anions have bonded to each other as N₂: the added N and the nitride's own N11. In +5 that molecule is free (1.10 Å), and in +4 (1.17 Å) N11 keeps one of its three bonds to Ga. So those energies and levels include taking an N out of the nitride, and neither is nitrite.", "HSE06": 0.46, "HISS": 0.73, "TASK": -0.12, "r²SCAN": -0.12}], "agreement": {"margin": 0.05, "HISS against HSE06": {"on_each_member's_sign": {"agree": 2, "disagree": 0}, "on_each_pair's_order": {"agree": 1, "disagree": 0}, "mean_difference": 0.285, "mean_absolute_difference_as_percent_of_the_mean_size": 69.5, "mean_absolute_difference_in_changes_between_members_as_percent_of_their_mean_size": 30.0}, "TASK against HSE06": {"on_each_member's_sign": {"agree": 0, "disagree": 2}, "on_each_pair's_order": {"agree": 1, "disagree": 0}, "mean_difference": -0.63, "mean_absolute_difference_as_percent_of_the_mean_size": 153.7, "mean_absolute_difference_in_changes_between_members_as_percent_of_their_mean_size": 100.0}, "r²SCAN against HSE06": {"on_each_member's_sign": {"agree": 0, "disagree": 2}, "on_each_pair's_order": {"agree": 1, "disagree": 0}, "mean_difference": -0.695, "mean_absolute_difference_as_percent_of_the_mean_size": 169.5, "mean_absolute_difference_in_changes_between_members_as_percent_of_their_mean_size": 230.0}}}, {"quantity": "the level +2/+1 with the passivant, in eV over the valence edge of the material that each member names", "methods_and_checks": [{"for": ["0%: a vacancy of O, with GaN"], "about": "Plane-wave PAW DFT, with waves that fade out about a cutoff of 510 eV and end at 561, the one k-point (¼, ¼, ¼) and 0.01 eV of Gaussian smearing. The meta-GGA r²SCAN and the screened hybrid HSE06 each relaxed all the atoms, at a fixed lattice. The learned potential PET-MAD proposed the forms. Each defect is in its lowest held charge, and a group such as OH is whole unless a note says otherwise. A layer's band edges are calculated apart, in the same functional on a k-mesh, and lined up by the potential at its inner atoms. They are the bulk material's, and lack a thin layer's confinement, though a monolayer's are those of the lone sheet. A crystal's have r²SCAN's shift from spin–orbit coupling, which nothing else has, and a glass's lie in the tails of its bands. Against 10 measured activation energies of H₂'s reaction with dangling bonds and of the H's loss, with zero-point terms, HSE06 was 0.35 eV off on average (16% of their size). That missed our marks, but beat predicting no change between like cases. The others' mean misses were: HISS 0.36 eV (17%), r²SCAN 0.39 eV (18%). At the Si and Ge of a channel, its barriers counted from H₂ in the gas were on average 0.33 eV too low (21%), and its energies to free an H atom 0.48 eV too high (18%). Some of the measured barriers count from H₂ dissolved in the oxide, which could move that first error by 0.1 eV (6%) either way. Those are all in Si, SiGe, SiC or SiO₂, and no other material's, passivant's or step's energy was checked. r²SCAN's anharmonic X–H stretches were on average 2.6% from 12 measured ones, some of them on free surfaces. That failed our check, as it did no better between like cases than predicting no change. Against 10 measured levels of dangling bonds at Si and SiC under SiO₂, HSE06 was 0.58 eV off on average (28% of the gap). That failed our check, as it did no better between like cases than predicting no change. On Si its +1/0 levels were on average 0.31 eV too low (28%), and its 0/−1 levels 0.13 eV too high (12%). On SiC those of a C adatom over a second-layer C, which may not be the measured centre, were 2.01 eV too high (62%). On the hollow site, which was tried afterwards, its +1/0 level was 0.43 eV too low (13%), and its 0/−1 level 0.92 eV too high (28%). Against 46 measured levels of main-group defects in bulk crystals, placed in the middle of such stacks' channels, HSE06 gave a value for 43, and was 0.13 eV off on average (7% of the gap). That missed our marks, but beat predicting no change between like cases. Against 24 measured levels of transition metals placed likewise, HSE06 was 0.18 eV off on average (13% of the gap). That passed our check. Against 9 measured levels in insulators, which are less surely assigned, HSE06 gave a value for 7, and was 0.54 eV off on average (8% of the insulator's calculated gap), mostly too low. That missed our marks, but beat predicting no change between like cases. Against 36 measured valence offsets at insulators, HSE06 was 0.73 eV off on average (36% of their size), mostly too low. That missed our marks, but beat predicting no change between like cases. HSE06's isotropic hyperfine couplings were a median of 22% from 9 measured ones. That missed our marks, but beat predicting no change between like cases. For Al₂O₃ on GaN(0001), the HSE06 barrier for holes from GaN into amorphous Al₂O₃, at its (0001) face, is 0.65 eV (60%) under the median of 5 laboratories' measurements, which span 1.4 eV. For Al₂O₃ on GaN(0001), the HSE06 barrier for holes from GaN into amorphous Al₂O₃, at its (000-1) face, is 0.56 eV (28%) under one laboratory's measurement. For Al₂O₃ on GaN(0001), the HSE06 barrier for electrons from GaN into amorphous Al₂O₃, at its (0001) face, is 0.40 eV (18%) under one laboratory's measurement. On Al₂O₃ on GaN(0001): The disorder of so small a cell leaves a built-in field of about 0.9 V/nm in the film, in HSE06, which shifts its levels with depth. The Al₂O₃ has partly ordered, following the crystal, with its O in five planes, so it is no true glass, though its band edges are taken as the glass's."}, {"for": ["25%: a vacancy of O, with Al₀.₂₅Ga₀.₇₅N"], "about": "Plane-wave PAW DFT, with waves that fade out about a cutoff of 510 eV and end at 561, the one k-point (¼, ¼, ¼) and 0.01 eV of Gaussian smearing. The meta-GGA r²SCAN and the screened hybrid HSE06 each relaxed all the atoms, at a fixed lattice. The learned potential PET-MAD proposed the forms. Each defect is in its lowest held charge, and a group such as OH is whole unless a note says otherwise. A layer's band edges are calculated apart, in the same functional on a k-mesh, and lined up by the potential at its inner atoms. They are the bulk material's, and lack a thin layer's confinement, though a monolayer's are those of the lone sheet. A crystal's have r²SCAN's shift from spin–orbit coupling, which nothing else has, and a glass's lie in the tails of its bands. Against 10 measured activation energies of H₂'s reaction with dangling bonds and of the H's loss, with zero-point terms, HSE06 was 0.35 eV off on average (16% of their size). That missed our marks, but beat predicting no change between like cases. The others' mean misses were: HISS 0.36 eV (17%), r²SCAN 0.39 eV (18%). At the Si and Ge of a channel, its barriers counted from H₂ in the gas were on average 0.33 eV too low (21%), and its energies to free an H atom 0.48 eV too high (18%). Some of the measured barriers count from H₂ dissolved in the oxide, which could move that first error by 0.1 eV (6%) either way. Those are all in Si, SiGe, SiC or SiO₂, and no other material's, passivant's or step's energy was checked. r²SCAN's anharmonic X–H stretches were on average 2.6% from 12 measured ones, some of them on free surfaces. That failed our check, as it did no better between like cases than predicting no change. Against 10 measured levels of dangling bonds at Si and SiC under SiO₂, HSE06 was 0.58 eV off on average (28% of the gap). That failed our check, as it did no better between like cases than predicting no change. On Si its +1/0 levels were on average 0.31 eV too low (28%), and its 0/−1 levels 0.13 eV too high (12%). On SiC those of a C adatom over a second-layer C, which may not be the measured centre, were 2.01 eV too high (62%). On the hollow site, which was tried afterwards, its +1/0 level was 0.43 eV too low (13%), and its 0/−1 level 0.92 eV too high (28%). Against 46 measured levels of main-group defects in bulk crystals, placed in the middle of such stacks' channels, HSE06 gave a value for 43, and was 0.13 eV off on average (7% of the gap). That missed our marks, but beat predicting no change between like cases. Against 24 measured levels of transition metals placed likewise, HSE06 was 0.18 eV off on average (13% of the gap). That passed our check. Against 9 measured levels in insulators, which are less surely assigned, HSE06 gave a value for 7, and was 0.54 eV off on average (8% of the insulator's calculated gap), mostly too low. That missed our marks, but beat predicting no change between like cases. Against 36 measured valence offsets at insulators, HSE06 was 0.73 eV off on average (36% of their size), mostly too low. That missed our marks, but beat predicting no change between like cases. HSE06's isotropic hyperfine couplings were a median of 22% from 9 measured ones. That missed our marks, but beat predicting no change between like cases. For Al₂O₃ on Al₀.₂₅Ga₀.₇₅N(0001), the HSE06 barrier for holes from Al₀.₂₅Ga₀.₇₅N into amorphous Al₂O₃, at its (0001) face, is 0.77 eV (77%) under the median of 2 laboratories' measurements. For Al₂O₃ on Al₀.₂₅Ga₀.₇₅N(0001), the HSE06 barrier for electrons from Al₀.₂₅Ga₀.₇₅N into amorphous Al₂O₃, at its (0001) face, is 0.64 eV (30%) under one laboratory's measurement. On Al₂O₃ on Al₀.₂₅Ga₀.₇₅N(0001): The disorder of so small a cell leaves a built-in field of about 0.6 V/nm in the film, in HSE06, which shifts its levels with depth. The Al₂O₃ has partly ordered, following the crystal, with its O in five planes, so it is no true glass, though its band edges are taken as the glass's."}], "members": [{"member": "0%: a vacancy of O, with GaN", "note": "In HSE06 these two charges are never the lowest together. In HSE06's charge +5 the passivant has left the vacancy's neighbours, and bonds only to N11. The vacancy has itself moved or spread, so that charge's energies and levels include a rearrangement, which the bare defect's may lack. In HSE06's charge +4, +3 and +2 the passivated vacancy has moved or spread, by the test that the bare one has. Such a charge's energies and levels include that rearrangement. Bare: In r²SCAN charge +2 lies 0.95 eV lower, by its relaxation alone, once the defect has moved to a site nearby, which isn't counted here. Bare: In HSE06's charge 0, −1 and −2 a neighbouring N has moved into the vacant site and left its own, which makes another defect. So a level between such a charge and another joins two different defects. With the passivant: In HSE06 these atoms have left their sites in the clean stack, by up to 1.6 Å: in charge +5, O216; in charge +4, +3 and +2, N286 and O216. The energies and levels of such a charge include that rearrangement. With the passivant: In HSE06's charge +5, +4 and +3 the stack has rebonded well beyond the defect, and an atom over 5 Å away has moved by over 1 Å. Its energy and levels include that rearrangement. With the passivant: In HSE06's charge +5 and +4 two anions have bonded to each other as N₂: the added N and the nitride's own N11. In +5 that molecule is free (1.10 Å), and in +4 (1.17 Å) N11 keeps one of its three bonds to Ga. So those energies and levels include taking an N out of the nitride, and neither is nitrite. ", "HSE06": 0.69, "HISS": 1.11, "TASK": -0.49, "r²SCAN": 0.0}, {"member": "25%: a vacancy of O, with Al₀.₂₅Ga₀.₇₅N", "note": "In HSE06 these two charges are never the lowest together. In HSE06's charge +5 the passivant has left the vacancy's neighbours, and bonds only to N11. The vacancy has itself moved or spread, so that charge's energies and levels include a rearrangement, which the bare defect's may lack. In HSE06's charge +4, +3 and +2 the passivated vacancy has moved or spread, by the test that the bare one has. Such a charge's energies and levels include that rearrangement. Bare: In r²SCAN charge +2 lies 3.82 eV lower, by its relaxation alone, once the defect has moved to a site nearby, which isn't counted here. Bare: In HSE06's charge +1, 0, −1 and −2 a neighbouring N has moved into the vacant site and left its own, which makes another defect. So a level between such a charge and another joins two different defects. With the passivant: In HSE06 these atoms have left their sites in the clean stack, by up to 1.6 Å: in charge +5, +4, +3 and +2, O216. The energies and levels of such a charge include that rearrangement. With the passivant: In HSE06's charge +5 the stack has rebonded well beyond the defect, and an atom over 5 Å away has moved by over 1 Å. Its energy and levels include that rearrangement. With the passivant: In HSE06's charge +5 and +4 two anions have bonded to each other as N₂: the added N and the nitride's own N11. In +5 that molecule is free (1.10 Å), and in +4 (1.17 Å) N11 keeps one of its three bonds to Ga. So those energies and levels include taking an N out of the nitride, and neither is nitrite.", "HSE06": 1.15, "HISS": 1.64, "TASK": -0.04, "r²SCAN": 0.45}], "agreement": {"margin": 0.05, "HISS against HSE06": {"on_each_member's_sign": {"agree": 2, "disagree": 0}, "on_each_pair's_order": {"agree": 1, "disagree": 0}, "mean_difference": 0.455, "mean_absolute_difference_as_percent_of_the_mean_size": 49.5, "mean_absolute_difference_in_changes_between_members_as_percent_of_their_mean_size": 15.2}, "TASK against HSE06": {"on_each_member's_sign": {"agree": 0, "disagree": 1, "too_close_to_tell": 1}, "on_each_pair's_order": {"agree": 1, "disagree": 0}, "mean_difference": -1.19, "mean_absolute_difference_as_percent_of_the_mean_size": 128.8, "mean_absolute_difference_in_changes_between_members_as_percent_of_their_mean_size": 2.2}, "r²SCAN against HSE06": {"on_each_member's_sign": {"agree": 1, "disagree": 0, "too_close_to_tell": 1}, "on_each_pair's_order": {"agree": 1, "disagree": 0}, "mean_difference": -0.695, "mean_absolute_difference_as_percent_of_the_mean_size": 75.5, "mean_absolute_difference_in_changes_between_members_as_percent_of_their_mean_size": 2.2}}}, {"quantity": "the level +2/0 with the passivant, in eV over the valence edge of the material that each member names", "methods_and_checks": [{"for": ["0%: a vacancy of O, with GaN"], "about": "Plane-wave PAW DFT, with waves that fade out about a cutoff of 510 eV and end at 561, the one k-point (¼, ¼, ¼) and 0.01 eV of Gaussian smearing. The meta-GGA r²SCAN and the screened hybrid HSE06 each relaxed all the atoms, at a fixed lattice. The learned potential PET-MAD proposed the forms. Each defect is in its lowest held charge, and a group such as OH is whole unless a note says otherwise. A layer's band edges are calculated apart, in the same functional on a k-mesh, and lined up by the potential at its inner atoms. They are the bulk material's, and lack a thin layer's confinement, though a monolayer's are those of the lone sheet. A crystal's have r²SCAN's shift from spin–orbit coupling, which nothing else has, and a glass's lie in the tails of its bands. Against 10 measured activation energies of H₂'s reaction with dangling bonds and of the H's loss, with zero-point terms, HSE06 was 0.35 eV off on average (16% of their size). That missed our marks, but beat predicting no change between like cases. The others' mean misses were: HISS 0.36 eV (17%), r²SCAN 0.39 eV (18%). At the Si and Ge of a channel, its barriers counted from H₂ in the gas were on average 0.33 eV too low (21%), and its energies to free an H atom 0.48 eV too high (18%). Some of the measured barriers count from H₂ dissolved in the oxide, which could move that first error by 0.1 eV (6%) either way. Those are all in Si, SiGe, SiC or SiO₂, and no other material's, passivant's or step's energy was checked. r²SCAN's anharmonic X–H stretches were on average 2.6% from 12 measured ones, some of them on free surfaces. That failed our check, as it did no better between like cases than predicting no change. Against 10 measured levels of dangling bonds at Si and SiC under SiO₂, HSE06 was 0.58 eV off on average (28% of the gap). That failed our check, as it did no better between like cases than predicting no change. On Si its +1/0 levels were on average 0.31 eV too low (28%), and its 0/−1 levels 0.13 eV too high (12%). On SiC those of a C adatom over a second-layer C, which may not be the measured centre, were 2.01 eV too high (62%). On the hollow site, which was tried afterwards, its +1/0 level was 0.43 eV too low (13%), and its 0/−1 level 0.92 eV too high (28%). Against 46 measured levels of main-group defects in bulk crystals, placed in the middle of such stacks' channels, HSE06 gave a value for 43, and was 0.13 eV off on average (7% of the gap). That missed our marks, but beat predicting no change between like cases. Against 24 measured levels of transition metals placed likewise, HSE06 was 0.18 eV off on average (13% of the gap). That passed our check. Against 9 measured levels in insulators, which are less surely assigned, HSE06 gave a value for 7, and was 0.54 eV off on average (8% of the insulator's calculated gap), mostly too low. That missed our marks, but beat predicting no change between like cases. Against 36 measured valence offsets at insulators, HSE06 was 0.73 eV off on average (36% of their size), mostly too low. That missed our marks, but beat predicting no change between like cases. HSE06's isotropic hyperfine couplings were a median of 22% from 9 measured ones. That missed our marks, but beat predicting no change between like cases. For Al₂O₃ on GaN(0001), the HSE06 barrier for holes from GaN into amorphous Al₂O₃, at its (0001) face, is 0.65 eV (60%) under the median of 5 laboratories' measurements, which span 1.4 eV. For Al₂O₃ on GaN(0001), the HSE06 barrier for holes from GaN into amorphous Al₂O₃, at its (000-1) face, is 0.56 eV (28%) under one laboratory's measurement. For Al₂O₃ on GaN(0001), the HSE06 barrier for electrons from GaN into amorphous Al₂O₃, at its (0001) face, is 0.40 eV (18%) under one laboratory's measurement. On Al₂O₃ on GaN(0001): The disorder of so small a cell leaves a built-in field of about 0.9 V/nm in the film, in HSE06, which shifts its levels with depth. The Al₂O₃ has partly ordered, following the crystal, with its O in five planes, so it is no true glass, though its band edges are taken as the glass's."}, {"for": ["25%: a vacancy of O, with Al₀.₂₅Ga₀.₇₅N"], "about": "Plane-wave PAW DFT, with waves that fade out about a cutoff of 510 eV and end at 561, the one k-point (¼, ¼, ¼) and 0.01 eV of Gaussian smearing. The meta-GGA r²SCAN and the screened hybrid HSE06 each relaxed all the atoms, at a fixed lattice. The learned potential PET-MAD proposed the forms. Each defect is in its lowest held charge, and a group such as OH is whole unless a note says otherwise. A layer's band edges are calculated apart, in the same functional on a k-mesh, and lined up by the potential at its inner atoms. They are the bulk material's, and lack a thin layer's confinement, though a monolayer's are those of the lone sheet. A crystal's have r²SCAN's shift from spin–orbit coupling, which nothing else has, and a glass's lie in the tails of its bands. Against 10 measured activation energies of H₂'s reaction with dangling bonds and of the H's loss, with zero-point terms, HSE06 was 0.35 eV off on average (16% of their size). That missed our marks, but beat predicting no change between like cases. The others' mean misses were: HISS 0.36 eV (17%), r²SCAN 0.39 eV (18%). At the Si and Ge of a channel, its barriers counted from H₂ in the gas were on average 0.33 eV too low (21%), and its energies to free an H atom 0.48 eV too high (18%). Some of the measured barriers count from H₂ dissolved in the oxide, which could move that first error by 0.1 eV (6%) either way. Those are all in Si, SiGe, SiC or SiO₂, and no other material's, passivant's or step's energy was checked. r²SCAN's anharmonic X–H stretches were on average 2.6% from 12 measured ones, some of them on free surfaces. That failed our check, as it did no better between like cases than predicting no change. Against 10 measured levels of dangling bonds at Si and SiC under SiO₂, HSE06 was 0.58 eV off on average (28% of the gap). That failed our check, as it did no better between like cases than predicting no change. On Si its +1/0 levels were on average 0.31 eV too low (28%), and its 0/−1 levels 0.13 eV too high (12%). On SiC those of a C adatom over a second-layer C, which may not be the measured centre, were 2.01 eV too high (62%). On the hollow site, which was tried afterwards, its +1/0 level was 0.43 eV too low (13%), and its 0/−1 level 0.92 eV too high (28%). Against 46 measured levels of main-group defects in bulk crystals, placed in the middle of such stacks' channels, HSE06 gave a value for 43, and was 0.13 eV off on average (7% of the gap). That missed our marks, but beat predicting no change between like cases. Against 24 measured levels of transition metals placed likewise, HSE06 was 0.18 eV off on average (13% of the gap). That passed our check. Against 9 measured levels in insulators, which are less surely assigned, HSE06 gave a value for 7, and was 0.54 eV off on average (8% of the insulator's calculated gap), mostly too low. That missed our marks, but beat predicting no change between like cases. Against 36 measured valence offsets at insulators, HSE06 was 0.73 eV off on average (36% of their size), mostly too low. That missed our marks, but beat predicting no change between like cases. HSE06's isotropic hyperfine couplings were a median of 22% from 9 measured ones. That missed our marks, but beat predicting no change between like cases. For Al₂O₃ on Al₀.₂₅Ga₀.₇₅N(0001), the HSE06 barrier for holes from Al₀.₂₅Ga₀.₇₅N into amorphous Al₂O₃, at its (0001) face, is 0.77 eV (77%) under the median of 2 laboratories' measurements. For Al₂O₃ on Al₀.₂₅Ga₀.₇₅N(0001), the HSE06 barrier for electrons from Al₀.₂₅Ga₀.₇₅N into amorphous Al₂O₃, at its (0001) face, is 0.64 eV (30%) under one laboratory's measurement. On Al₂O₃ on Al₀.₂₅Ga₀.₇₅N(0001): The disorder of so small a cell leaves a built-in field of about 0.6 V/nm in the film, in HSE06, which shifts its levels with depth. The Al₂O₃ has partly ordered, following the crystal, with its O in five planes, so it is no true glass, though its band edges are taken as the glass's."}], "members": [{"member": "0%: a vacancy of O, with GaN", "note": "In HSE06's charge +5 the passivant has left the vacancy's neighbours, and bonds only to N11. The vacancy has itself moved or spread, so that charge's energies and levels include a rearrangement, which the bare defect's may lack. In HSE06's charge +4, +3 and +2 the passivated vacancy has moved or spread, by the test that the bare one has. Such a charge's energies and levels include that rearrangement. Bare: In r²SCAN charge +2 lies 0.95 eV lower, by its relaxation alone, once the defect has moved to a site nearby, which isn't counted here. Bare: In HSE06's charge 0, −1 and −2 a neighbouring N has moved into the vacant site and left its own, which makes another defect. So a level between such a charge and another joins two different defects. With the passivant: In HSE06 these atoms have left their sites in the clean stack, by up to 1.6 Å: in charge +5, O216; in charge +4, +3 and +2, N286 and O216. The energies and levels of such a charge include that rearrangement. With the passivant: In HSE06's charge +5, +4 and +3 the stack has rebonded well beyond the defect, and an atom over 5 Å away has moved by over 1 Å. Its energy and levels include that rearrangement. With the passivant: In HSE06's charge +5 and +4 two anions have bonded to each other as N₂: the added N and the nitride's own N11. In +5 that molecule is free (1.10 Å), and in +4 (1.17 Å) N11 keeps one of its three bonds to Ga. So those energies and levels include taking an N out of the nitride, and neither is nitrite. ", "HSE06": 0.65, "HISS": 0.97, "TASK": -0.33, "r²SCAN": -0.07}, {"member": "25%: a vacancy of O, with Al₀.₂₅Ga₀.₇₅N", "note": "In HSE06's charge +5 the passivant has left the vacancy's neighbours, and bonds only to N11. The vacancy has itself moved or spread, so that charge's energies and levels include a rearrangement, which the bare defect's may lack. In HSE06's charge +4, +3 and +2 the passivated vacancy has moved or spread, by the test that the bare one has. Such a charge's energies and levels include that rearrangement. Bare: In r²SCAN charge +2 lies 3.82 eV lower, by its relaxation alone, once the defect has moved to a site nearby, which isn't counted here. Bare: In HSE06's charge +1, 0, −1 and −2 a neighbouring N has moved into the vacant site and left its own, which makes another defect. So a level between such a charge and another joins two different defects. With the passivant: In HSE06 these atoms have left their sites in the clean stack, by up to 1.6 Å: in charge +5, +4, +3 and +2, O216. The energies and levels of such a charge include that rearrangement. With the passivant: In HSE06's charge +5 the stack has rebonded well beyond the defect, and an atom over 5 Å away has moved by over 1 Å. Its energy and levels include that rearrangement. With the passivant: In HSE06's charge +5 and +4 two anions have bonded to each other as N₂: the added N and the nitride's own N11. In +5 that molecule is free (1.10 Å), and in +4 (1.17 Å) N11 keeps one of its three bonds to Ga. So those energies and levels include taking an N out of the nitride, and neither is nitrite.", "HSE06": 1.04, "HISS": 1.43, "TASK": 0.04, "r²SCAN": 0.31}], "agreement": {"margin": 0.05, "HISS against HSE06": {"on_each_member's_sign": {"agree": 2, "disagree": 0}, "on_each_pair's_order": {"agree": 1, "disagree": 0}, "mean_difference": 0.355, "mean_absolute_difference_as_percent_of_the_mean_size": 42.0, "mean_absolute_difference_in_changes_between_members_as_percent_of_their_mean_size": 17.9}, "TASK against HSE06": {"on_each_member's_sign": {"agree": 0, "disagree": 1, "too_close_to_tell": 1}, "on_each_pair's_order": {"agree": 1, "disagree": 0}, "mean_difference": -0.99, "mean_absolute_difference_as_percent_of_the_mean_size": 117.2, "mean_absolute_difference_in_changes_between_members_as_percent_of_their_mean_size": 5.1}, "r²SCAN against HSE06": {"on_each_member's_sign": {"agree": 1, "disagree": 1}, "on_each_pair's_order": {"agree": 1, "disagree": 0}, "mean_difference": -0.725, "mean_absolute_difference_as_percent_of_the_mean_size": 85.8, "mean_absolute_difference_in_changes_between_members_as_percent_of_their_mean_size": 2.6}}}, {"quantity": "the level +1/0 with the passivant, in eV over the valence edge of the material that each member names", "methods_and_checks": [{"for": ["0%: a vacancy of O, with GaN"], "about": "Plane-wave PAW DFT, with waves that fade out about a cutoff of 510 eV and end at 561, the one k-point (¼, ¼, ¼) and 0.01 eV of Gaussian smearing. The meta-GGA r²SCAN and the screened hybrid HSE06 each relaxed all the atoms, at a fixed lattice. The learned potential PET-MAD proposed the forms. Each defect is in its lowest held charge, and a group such as OH is whole unless a note says otherwise. A layer's band edges are calculated apart, in the same functional on a k-mesh, and lined up by the potential at its inner atoms. They are the bulk material's, and lack a thin layer's confinement, though a monolayer's are those of the lone sheet. A crystal's have r²SCAN's shift from spin–orbit coupling, which nothing else has, and a glass's lie in the tails of its bands. Against 10 measured activation energies of H₂'s reaction with dangling bonds and of the H's loss, with zero-point terms, HSE06 was 0.35 eV off on average (16% of their size). That missed our marks, but beat predicting no change between like cases. The others' mean misses were: HISS 0.36 eV (17%), r²SCAN 0.39 eV (18%). At the Si and Ge of a channel, its barriers counted from H₂ in the gas were on average 0.33 eV too low (21%), and its energies to free an H atom 0.48 eV too high (18%). Some of the measured barriers count from H₂ dissolved in the oxide, which could move that first error by 0.1 eV (6%) either way. Those are all in Si, SiGe, SiC or SiO₂, and no other material's, passivant's or step's energy was checked. r²SCAN's anharmonic X–H stretches were on average 2.6% from 12 measured ones, some of them on free surfaces. That failed our check, as it did no better between like cases than predicting no change. Against 10 measured levels of dangling bonds at Si and SiC under SiO₂, HSE06 was 0.58 eV off on average (28% of the gap). That failed our check, as it did no better between like cases than predicting no change. On Si its +1/0 levels were on average 0.31 eV too low (28%), and its 0/−1 levels 0.13 eV too high (12%). On SiC those of a C adatom over a second-layer C, which may not be the measured centre, were 2.01 eV too high (62%). On the hollow site, which was tried afterwards, its +1/0 level was 0.43 eV too low (13%), and its 0/−1 level 0.92 eV too high (28%). Against 46 measured levels of main-group defects in bulk crystals, placed in the middle of such stacks' channels, HSE06 gave a value for 43, and was 0.13 eV off on average (7% of the gap). That missed our marks, but beat predicting no change between like cases. Against 24 measured levels of transition metals placed likewise, HSE06 was 0.18 eV off on average (13% of the gap). That passed our check. Against 9 measured levels in insulators, which are less surely assigned, HSE06 gave a value for 7, and was 0.54 eV off on average (8% of the insulator's calculated gap), mostly too low. That missed our marks, but beat predicting no change between like cases. Against 36 measured valence offsets at insulators, HSE06 was 0.73 eV off on average (36% of their size), mostly too low. That missed our marks, but beat predicting no change between like cases. HSE06's isotropic hyperfine couplings were a median of 22% from 9 measured ones. That missed our marks, but beat predicting no change between like cases. For Al₂O₃ on GaN(0001), the HSE06 barrier for holes from GaN into amorphous Al₂O₃, at its (0001) face, is 0.65 eV (60%) under the median of 5 laboratories' measurements, which span 1.4 eV. For Al₂O₃ on GaN(0001), the HSE06 barrier for holes from GaN into amorphous Al₂O₃, at its (000-1) face, is 0.56 eV (28%) under one laboratory's measurement. For Al₂O₃ on GaN(0001), the HSE06 barrier for electrons from GaN into amorphous Al₂O₃, at its (0001) face, is 0.40 eV (18%) under one laboratory's measurement. On Al₂O₃ on GaN(0001): The disorder of so small a cell leaves a built-in field of about 0.9 V/nm in the film, in HSE06, which shifts its levels with depth. The Al₂O₃ has partly ordered, following the crystal, with its O in five planes, so it is no true glass, though its band edges are taken as the glass's."}, {"for": ["25%: a vacancy of O, with Al₀.₂₅Ga₀.₇₅N"], "about": "Plane-wave PAW DFT, with waves that fade out about a cutoff of 510 eV and end at 561, the one k-point (¼, ¼, ¼) and 0.01 eV of Gaussian smearing. The meta-GGA r²SCAN and the screened hybrid HSE06 each relaxed all the atoms, at a fixed lattice. The learned potential PET-MAD proposed the forms. Each defect is in its lowest held charge, and a group such as OH is whole unless a note says otherwise. A layer's band edges are calculated apart, in the same functional on a k-mesh, and lined up by the potential at its inner atoms. They are the bulk material's, and lack a thin layer's confinement, though a monolayer's are those of the lone sheet. A crystal's have r²SCAN's shift from spin–orbit coupling, which nothing else has, and a glass's lie in the tails of its bands. Against 10 measured activation energies of H₂'s reaction with dangling bonds and of the H's loss, with zero-point terms, HSE06 was 0.35 eV off on average (16% of their size). That missed our marks, but beat predicting no change between like cases. The others' mean misses were: HISS 0.36 eV (17%), r²SCAN 0.39 eV (18%). At the Si and Ge of a channel, its barriers counted from H₂ in the gas were on average 0.33 eV too low (21%), and its energies to free an H atom 0.48 eV too high (18%). Some of the measured barriers count from H₂ dissolved in the oxide, which could move that first error by 0.1 eV (6%) either way. Those are all in Si, SiGe, SiC or SiO₂, and no other material's, passivant's or step's energy was checked. r²SCAN's anharmonic X–H stretches were on average 2.6% from 12 measured ones, some of them on free surfaces. That failed our check, as it did no better between like cases than predicting no change. Against 10 measured levels of dangling bonds at Si and SiC under SiO₂, HSE06 was 0.58 eV off on average (28% of the gap). That failed our check, as it did no better between like cases than predicting no change. On Si its +1/0 levels were on average 0.31 eV too low (28%), and its 0/−1 levels 0.13 eV too high (12%). On SiC those of a C adatom over a second-layer C, which may not be the measured centre, were 2.01 eV too high (62%). On the hollow site, which was tried afterwards, its +1/0 level was 0.43 eV too low (13%), and its 0/−1 level 0.92 eV too high (28%). Against 46 measured levels of main-group defects in bulk crystals, placed in the middle of such stacks' channels, HSE06 gave a value for 43, and was 0.13 eV off on average (7% of the gap). That missed our marks, but beat predicting no change between like cases. Against 24 measured levels of transition metals placed likewise, HSE06 was 0.18 eV off on average (13% of the gap). That passed our check. Against 9 measured levels in insulators, which are less surely assigned, HSE06 gave a value for 7, and was 0.54 eV off on average (8% of the insulator's calculated gap), mostly too low. That missed our marks, but beat predicting no change between like cases. Against 36 measured valence offsets at insulators, HSE06 was 0.73 eV off on average (36% of their size), mostly too low. That missed our marks, but beat predicting no change between like cases. HSE06's isotropic hyperfine couplings were a median of 22% from 9 measured ones. That missed our marks, but beat predicting no change between like cases. For Al₂O₃ on Al₀.₂₅Ga₀.₇₅N(0001), the HSE06 barrier for holes from Al₀.₂₅Ga₀.₇₅N into amorphous Al₂O₃, at its (0001) face, is 0.77 eV (77%) under the median of 2 laboratories' measurements. For Al₂O₃ on Al₀.₂₅Ga₀.₇₅N(0001), the HSE06 barrier for electrons from Al₀.₂₅Ga₀.₇₅N into amorphous Al₂O₃, at its (0001) face, is 0.64 eV (30%) under one laboratory's measurement. On Al₂O₃ on Al₀.₂₅Ga₀.₇₅N(0001): The disorder of so small a cell leaves a built-in field of about 0.6 V/nm in the film, in HSE06, which shifts its levels with depth. The Al₂O₃ has partly ordered, following the crystal, with its O in five planes, so it is no true glass, though its band edges are taken as the glass's."}], "members": [{"member": "0%: a vacancy of O, with GaN", "note": "In HSE06 these two charges are never the lowest together. In HSE06's charge +5 the passivant has left the vacancy's neighbours, and bonds only to N11. The vacancy has itself moved or spread, so that charge's energies and levels include a rearrangement, which the bare defect's may lack. In HSE06's charge +4, +3 and +2 the passivated vacancy has moved or spread, by the test that the bare one has. Such a charge's energies and levels include that rearrangement. Bare: In r²SCAN charge +2 lies 0.95 eV lower, by its relaxation alone, once the defect has moved to a site nearby, which isn't counted here. Bare: In HSE06's charge 0, −1 and −2 a neighbouring N has moved into the vacant site and left its own, which makes another defect. So a level between such a charge and another joins two different defects. With the passivant: In HSE06 these atoms have left their sites in the clean stack, by up to 1.6 Å: in charge +5, O216; in charge +4, +3 and +2, N286 and O216. The energies and levels of such a charge include that rearrangement. With the passivant: In HSE06's charge +5, +4 and +3 the stack has rebonded well beyond the defect, and an atom over 5 Å away has moved by over 1 Å. Its energy and levels include that rearrangement. With the passivant: In HSE06's charge +5 and +4 two anions have bonded to each other as N₂: the added N and the nitride's own N11. In +5 that molecule is free (1.10 Å), and in +4 (1.17 Å) N11 keeps one of its three bonds to Ga. So those energies and levels include taking an N out of the nitride, and neither is nitrite. ", "HSE06": 0.61, "HISS": 0.84, "r²SCAN": -0.15}, {"member": "25%: a vacancy of O, with Al₀.₂₅Ga₀.₇₅N", "note": "In HSE06 these two charges are never the lowest together. In HSE06's charge +5 the passivant has left the vacancy's neighbours, and bonds only to N11. The vacancy has itself moved or spread, so that charge's energies and levels include a rearrangement, which the bare defect's may lack. In HSE06's charge +4, +3 and +2 the passivated vacancy has moved or spread, by the test that the bare one has. Such a charge's energies and levels include that rearrangement. Bare: In r²SCAN charge +2 lies 3.82 eV lower, by its relaxation alone, once the defect has moved to a site nearby, which isn't counted here. Bare: In HSE06's charge +1, 0, −1 and −2 a neighbouring N has moved into the vacant site and left its own, which makes another defect. So a level between such a charge and another joins two different defects. With the passivant: In HSE06 these atoms have left their sites in the clean stack, by up to 1.6 Å: in charge +5, +4, +3 and +2, O216. The energies and levels of such a charge include that rearrangement. With the passivant: In HSE06's charge +5 the stack has rebonded well beyond the defect, and an atom over 5 Å away has moved by over 1 Å. Its energy and levels include that rearrangement. With the passivant: In HSE06's charge +5 and +4 two anions have bonded to each other as N₂: the added N and the nitride's own N11. In +5 that molecule is free (1.10 Å), and in +4 (1.17 Å) N11 keeps one of its three bonds to Ga. So those energies and levels include taking an N out of the nitride, and neither is nitrite.", "HSE06": 0.94, "HISS": 1.22, "TASK": 0.12, "r²SCAN": 0.17}]}, {"quantity": "the level 0/−1 with the passivant, in eV over the valence edge of the material that each member names", "methods_and_checks": [{"for": ["0%: a vacancy of O, with GaN"], "about": "Plane-wave PAW DFT, with waves that fade out about a cutoff of 510 eV and end at 561, the one k-point (¼, ¼, ¼) and 0.01 eV of Gaussian smearing. The meta-GGA r²SCAN and the screened hybrid HSE06 each relaxed all the atoms, at a fixed lattice. The learned potential PET-MAD proposed the forms. Each defect is in its lowest held charge, and a group such as OH is whole unless a note says otherwise. A layer's band edges are calculated apart, in the same functional on a k-mesh, and lined up by the potential at its inner atoms. They are the bulk material's, and lack a thin layer's confinement, though a monolayer's are those of the lone sheet. A crystal's have r²SCAN's shift from spin–orbit coupling, which nothing else has, and a glass's lie in the tails of its bands. Against 10 measured activation energies of H₂'s reaction with dangling bonds and of the H's loss, with zero-point terms, HSE06 was 0.35 eV off on average (16% of their size). That missed our marks, but beat predicting no change between like cases. The others' mean misses were: HISS 0.36 eV (17%), r²SCAN 0.39 eV (18%). At the Si and Ge of a channel, its barriers counted from H₂ in the gas were on average 0.33 eV too low (21%), and its energies to free an H atom 0.48 eV too high (18%). Some of the measured barriers count from H₂ dissolved in the oxide, which could move that first error by 0.1 eV (6%) either way. Those are all in Si, SiGe, SiC or SiO₂, and no other material's, passivant's or step's energy was checked. r²SCAN's anharmonic X–H stretches were on average 2.6% from 12 measured ones, some of them on free surfaces. That failed our check, as it did no better between like cases than predicting no change. Against 10 measured levels of dangling bonds at Si and SiC under SiO₂, HSE06 was 0.58 eV off on average (28% of the gap). That failed our check, as it did no better between like cases than predicting no change. On Si its +1/0 levels were on average 0.31 eV too low (28%), and its 0/−1 levels 0.13 eV too high (12%). On SiC those of a C adatom over a second-layer C, which may not be the measured centre, were 2.01 eV too high (62%). On the hollow site, which was tried afterwards, its +1/0 level was 0.43 eV too low (13%), and its 0/−1 level 0.92 eV too high (28%). Against 46 measured levels of main-group defects in bulk crystals, placed in the middle of such stacks' channels, HSE06 gave a value for 43, and was 0.13 eV off on average (7% of the gap). That missed our marks, but beat predicting no change between like cases. Against 24 measured levels of transition metals placed likewise, HSE06 was 0.18 eV off on average (13% of the gap). That passed our check. Against 9 measured levels in insulators, which are less surely assigned, HSE06 gave a value for 7, and was 0.54 eV off on average (8% of the insulator's calculated gap), mostly too low. That missed our marks, but beat predicting no change between like cases. Against 36 measured valence offsets at insulators, HSE06 was 0.73 eV off on average (36% of their size), mostly too low. That missed our marks, but beat predicting no change between like cases. HSE06's isotropic hyperfine couplings were a median of 22% from 9 measured ones. That missed our marks, but beat predicting no change between like cases. For Al₂O₃ on GaN(0001), the HSE06 barrier for holes from GaN into amorphous Al₂O₃, at its (0001) face, is 0.65 eV (60%) under the median of 5 laboratories' measurements, which span 1.4 eV. For Al₂O₃ on GaN(0001), the HSE06 barrier for holes from GaN into amorphous Al₂O₃, at its (000-1) face, is 0.56 eV (28%) under one laboratory's measurement. For Al₂O₃ on GaN(0001), the HSE06 barrier for electrons from GaN into amorphous Al₂O₃, at its (0001) face, is 0.40 eV (18%) under one laboratory's measurement. On Al₂O₃ on GaN(0001): The disorder of so small a cell leaves a built-in field of about 0.9 V/nm in the film, in HSE06, which shifts its levels with depth. The Al₂O₃ has partly ordered, following the crystal, with its O in five planes, so it is no true glass, though its band edges are taken as the glass's."}, {"for": ["25%: a vacancy of O, with Al₀.₂₅Ga₀.₇₅N"], "about": "Plane-wave PAW DFT, with waves that fade out about a cutoff of 510 eV and end at 561, the one k-point (¼, ¼, ¼) and 0.01 eV of Gaussian smearing. The meta-GGA r²SCAN and the screened hybrid HSE06 each relaxed all the atoms, at a fixed lattice. The learned potential PET-MAD proposed the forms. Each defect is in its lowest held charge, and a group such as OH is whole unless a note says otherwise. A layer's band edges are calculated apart, in the same functional on a k-mesh, and lined up by the potential at its inner atoms. They are the bulk material's, and lack a thin layer's confinement, though a monolayer's are those of the lone sheet. A crystal's have r²SCAN's shift from spin–orbit coupling, which nothing else has, and a glass's lie in the tails of its bands. Against 10 measured activation energies of H₂'s reaction with dangling bonds and of the H's loss, with zero-point terms, HSE06 was 0.35 eV off on average (16% of their size). That missed our marks, but beat predicting no change between like cases. The others' mean misses were: HISS 0.36 eV (17%), r²SCAN 0.39 eV (18%). At the Si and Ge of a channel, its barriers counted from H₂ in the gas were on average 0.33 eV too low (21%), and its energies to free an H atom 0.48 eV too high (18%). Some of the measured barriers count from H₂ dissolved in the oxide, which could move that first error by 0.1 eV (6%) either way. Those are all in Si, SiGe, SiC or SiO₂, and no other material's, passivant's or step's energy was checked. r²SCAN's anharmonic X–H stretches were on average 2.6% from 12 measured ones, some of them on free surfaces. That failed our check, as it did no better between like cases than predicting no change. Against 10 measured levels of dangling bonds at Si and SiC under SiO₂, HSE06 was 0.58 eV off on average (28% of the gap). That failed our check, as it did no better between like cases than predicting no change. On Si its +1/0 levels were on average 0.31 eV too low (28%), and its 0/−1 levels 0.13 eV too high (12%). On SiC those of a C adatom over a second-layer C, which may not be the measured centre, were 2.01 eV too high (62%). On the hollow site, which was tried afterwards, its +1/0 level was 0.43 eV too low (13%), and its 0/−1 level 0.92 eV too high (28%). Against 46 measured levels of main-group defects in bulk crystals, placed in the middle of such stacks' channels, HSE06 gave a value for 43, and was 0.13 eV off on average (7% of the gap). That missed our marks, but beat predicting no change between like cases. Against 24 measured levels of transition metals placed likewise, HSE06 was 0.18 eV off on average (13% of the gap). That passed our check. Against 9 measured levels in insulators, which are less surely assigned, HSE06 gave a value for 7, and was 0.54 eV off on average (8% of the insulator's calculated gap), mostly too low. That missed our marks, but beat predicting no change between like cases. Against 36 measured valence offsets at insulators, HSE06 was 0.73 eV off on average (36% of their size), mostly too low. That missed our marks, but beat predicting no change between like cases. HSE06's isotropic hyperfine couplings were a median of 22% from 9 measured ones. That missed our marks, but beat predicting no change between like cases. For Al₂O₃ on Al₀.₂₅Ga₀.₇₅N(0001), the HSE06 barrier for holes from Al₀.₂₅Ga₀.₇₅N into amorphous Al₂O₃, at its (0001) face, is 0.77 eV (77%) under the median of 2 laboratories' measurements. For Al₂O₃ on Al₀.₂₅Ga₀.₇₅N(0001), the HSE06 barrier for electrons from Al₀.₂₅Ga₀.₇₅N into amorphous Al₂O₃, at its (0001) face, is 0.64 eV (30%) under one laboratory's measurement. On Al₂O₃ on Al₀.₂₅Ga₀.₇₅N(0001): The disorder of so small a cell leaves a built-in field of about 0.6 V/nm in the film, in HSE06, which shifts its levels with depth. The Al₂O₃ has partly ordered, following the crystal, with its O in five planes, so it is no true glass, though its band edges are taken as the glass's."}], "members": [{"member": "0%: a vacancy of O, with GaN", "note": "In HSE06's charge +5 the passivant has left the vacancy's neighbours, and bonds only to N11. The vacancy has itself moved or spread, so that charge's energies and levels include a rearrangement, which the bare defect's may lack. In HSE06's charge +4, +3 and +2 the passivated vacancy has moved or spread, by the test that the bare one has. Such a charge's energies and levels include that rearrangement. Bare: In r²SCAN charge +2 lies 0.95 eV lower, by its relaxation alone, once the defect has moved to a site nearby, which isn't counted here. Bare: In HSE06's charge 0, −1 and −2 a neighbouring N has moved into the vacant site and left its own, which makes another defect. So a level between such a charge and another joins two different defects. With the passivant: In HSE06 these atoms have left their sites in the clean stack, by up to 1.6 Å: in charge +5, O216; in charge +4, +3 and +2, N286 and O216. The energies and levels of such a charge include that rearrangement. With the passivant: In HSE06's charge +5, +4 and +3 the stack has rebonded well beyond the defect, and an atom over 5 Å away has moved by over 1 Å. Its energy and levels include that rearrangement. With the passivant: In HSE06's charge +5 and +4 two anions have bonded to each other as N₂: the added N and the nitride's own N11. In +5 that molecule is free (1.10 Å), and in +4 (1.17 Å) N11 keeps one of its three bonds to Ga. So those energies and levels include taking an N out of the nitride, and neither is nitrite. ", "HSE06": 1.93, "HISS": 2.34, "TASK": 1.36, "r²SCAN": 1.42}, {"member": "25%: a vacancy of O, with Al₀.₂₅Ga₀.₇₅N", "note": "In HSE06's charge +5 the passivant has left the vacancy's neighbours, and bonds only to N11. The vacancy has itself moved or spread, so that charge's energies and levels include a rearrangement, which the bare defect's may lack. In HSE06's charge +4, +3 and +2 the passivated vacancy has moved or spread, by the test that the bare one has. Such a charge's energies and levels include that rearrangement. Bare: In r²SCAN charge +2 lies 3.82 eV lower, by its relaxation alone, once the defect has moved to a site nearby, which isn't counted here. Bare: In HSE06's charge +1, 0, −1 and −2 a neighbouring N has moved into the vacant site and left its own, which makes another defect. So a level between such a charge and another joins two different defects. With the passivant: In HSE06 these atoms have left their sites in the clean stack, by up to 1.6 Å: in charge +5, +4, +3 and +2, O216. The energies and levels of such a charge include that rearrangement. With the passivant: In HSE06's charge +5 the stack has rebonded well beyond the defect, and an atom over 5 Å away has moved by over 1 Å. Its energy and levels include that rearrangement. With the passivant: In HSE06's charge +5 and +4 two anions have bonded to each other as N₂: the added N and the nitride's own N11. In +5 that molecule is free (1.10 Å), and in +4 (1.17 Å) N11 keeps one of its three bonds to Ga. So those energies and levels include taking an N out of the nitride, and neither is nitrite.", "HSE06": 2.15, "HISS": 2.6, "TASK": 1.59, "r²SCAN": 1.64}], "agreement": {"margin": 0.05, "HISS against HSE06": {"on_each_member's_sign": {"agree": 2, "disagree": 0}, "on_each_pair's_order": {"agree": 1, "disagree": 0}, "mean_difference": 0.43, "mean_absolute_difference_as_percent_of_the_mean_size": 21.1, "mean_absolute_difference_in_changes_between_members_as_percent_of_their_mean_size": 18.2}, "TASK against HSE06": {"on_each_member's_sign": {"agree": 2, "disagree": 0}, "on_each_pair's_order": {"agree": 1, "disagree": 0}, "mean_difference": -0.565, "mean_absolute_difference_as_percent_of_the_mean_size": 27.7, "mean_absolute_difference_in_changes_between_members_as_percent_of_their_mean_size": 4.5}, "r²SCAN against HSE06": {"on_each_member's_sign": {"agree": 2, "disagree": 0}, "on_each_pair's_order": {"agree": 1, "disagree": 0}, "mean_difference": -0.51, "mean_absolute_difference_as_percent_of_the_mean_size": 25.0, "mean_absolute_difference_in_changes_between_members_as_percent_of_their_mean_size": 0.0}}}]}